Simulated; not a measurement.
{"material": "ScAg₄ on F-terminated diamond(001)", "family": "contacts to diamond", "design": {"semiconductor": "diamond", "face": "(001)", "contact": "ScAg4", "termination": "F"}, "name": "ScAg₄ on F-terminated diamond(001)", "semiconductor": "diamond", "semiconductor_face": "(001)", "contact": "ScAg4", "contact_structure": "relaxed from COD 2105374", "contact_space_group": "I4/m", "spin": "none, so any magnetic order is left out", "terminating_element": "F", "segregated_element": null, "method": "Periodic cells of alternating semiconductor and contact, each with two interfaces and its own orientation of the contact, which takes the strain. The learned potential PET-MAD chose each cell's endings and arrangement. Our DFT code then relaxed all but the semiconductor's middle in r²SCAN (PAW, 480 eV). The shape in which cells 3 and 4 was searched couldn't hold the diamond's dimers in straight rows, so after its relaxation it was doubled, its dimers were aligned, and the potential and then r²SCAN relaxed it again, on the same k-points. A barrier joins r²SCAN's Fermi level to the bulk's HSE06 band edges through the electrostatic potential in that middle, with spin–orbit coupling in the valence edge. It and the interface energy are means of the cell's two interfaces. The interface energy is against the bulk semiconductor and the strained contact, whose strain energy is the learned potential's, at the chemical potentials given, which are in the middle of any range that is left free, and against the pure element for any added atoms. That with no reservoir has each cell at the potentials that favour it least, of those that the two crystals allow. A relaxation has settled once its forces are under 0.12 eV/Å and the next step promises under 0.03 eV, or once they are under 0.35 eV/Å and two steps have gained under 0.03 eV.", "check_against_measurements": {"summary": "This method failed its comparison with measurements on such contacts. Against published hole barriers of 38 contacts on bare or terminated diamond, it was 0.62 eV off (root mean square), and 0.31 eV too high on average. The difference between two contacts or terminations was 0.66 eV off, which ties with the 0.67 eV of predicting none. Compounds and interface energies are unchecked. That comparison came before terminated faces were made to keep their order, and a rerun of most of those cases was no better. The calculated gap is 5.30 eV, against a measured 5.47 (as quoted by Baumann and Nemanich, Journal of Applied Physics 83, 2072, 1998). So these values are this method's, and aren't known to be a real contact's.", "properties": {}}, "notes": ["the interface energy includes the added atoms' binding, against their own gas or crystal, so it can be negative", "every interface is clean and at 0 K; the search lets the outer 3 to 4 Å of each crystal mix, which for a reactive metal can take up most or all of the contact, as that may be only 11 Å thick", "the search is short and can miss the lowest arrangement, and the barriers have no image lowering or band bending", "the k-mesh is shifted to leave out the zone's centre, so states at a band's very edge aren't sampled; a negative barrier means that the Fermi level lies in the band, and its size is rough", "VASP supplied the band edges' small steps from the k-mesh to the true extrema, and the spin–orbit shift", "each face has one terminating atom for each of its outer atoms, and the search favoured arrangements that keep that layer on it under the contact"], "caution": "Some of these results are doubtful; see the notes after them.", "electron_barrier_eV": 0.37, "hole_barrier_eV": 4.92, "hse06_band_gap_eV": 5.3, "interface_energy_J_per_m2": -2.78, "interface_energy_with_no_reservoir_J_per_m2": -2.63, "values_are": "means over the cells", "cells_without_a_result": 0, "barrier_standard_error_eV": 0.12, "barrier_standard_error_is": "from the 0.23 eV by which such a contact's cells usually scatter", "chemical_potentials_against_the_elements_eV": {"C": 0.0, "Sc": -0.49, "Ag": -0.12}, "cells": [{"contact_face": "(101)", "contact_strains_percent": [4.2, -5.0], "area_angstrom2": 50.7, "formula": "C160Ag32F16Sc10", "electron_barrier_eV": 0.37, "hole_barrier_eV": 4.93, "interface_energy_J_per_m2": -2.8, "k_mesh": [6, 4, 1], "largest_force_eV_per_angstrom": 0.223, "relaxation_settled": true, "thickest_mixed_layer_angstrom": 0.0, "contact_atoms": 42, "contact_atoms_over_3.6_angstrom_from_the_semiconductors": 41, "structure_from_the_learned_potential": {"lattice_angstrom": [[-5.035, 0.0, 0.0], [-2.518, -10.071, 0.0], [1.683, 0.832, 37.159]], "species": ["Ag", "Ag", "Ag", "Ag", "Ag", "Ag", "Ag", "Ag", "Sc", "Sc", "F", "F", "F", "F", "F", "F", "F", "F", "C", "C", "C", "C", "C", "C", "C", "C", "C", "C", "C", "C", "C", "C", "C", "C", "C", "C", "C", "C", "C", "C", "C", "C", "C", "C", "C", "C", "C", "C", "C", "C", "C", "C", "C", "C", "C", "C", "C", "C", "C", "C", "C", "C", "C", "C", "C", "C", "C", "C", "C", "C", "C", "C", "C", "C", "C", "C", "C", "C", "C", "C", "C", "C", "C", "C", "C", "C", "C", "C", "C", "C", "C", "C", "C", "C", "C", "C", "C", "C", "C", "C", "C", "C", "C", "C", "C", "C", "C", "C", "C", "C", "C", "C", "C", "C", "C", "C", "C", "C", "C", "C", "C", "C", "C", "C", "C", "C", "C", "C", "C", "C", "C", "C", "C", "C", "C", "C", "C", "C", "C", "C", "C", "C", "C", "C", "C", "C", "C", "C", "C", "C", "C", "C", "C", "C", "C", "C", "C", "C", "C", "C", "C", "C", "C", "C", "C", "C", "C", "C", "C", "C", "C", "C", "C", "C", "C", "C", "C", "C", "F", "F", "F", "F", "F", "F", "F", "F", "Sc", "Sc", "Ag", "Ag", "Ag", "Ag", "Ag", "Ag", "Ag", "Ag", "Sc", "Sc", "Ag", "Ag", "Ag", "Ag", "Ag", "Ag", "Ag", "Ag", "Sc", "Sc", "Ag", "Ag", "Ag", "Ag", "Ag", "Ag", "Ag", "Ag", "Sc", "Sc"], "cartesian_positions_angstrom": [[-3.329, -4.653, -13.9], [-4.725, -9.685, -13.869], [-3.94, -1.897, -13.126], [-5.228, -6.983, -13.122], [-5.767, -4.294, -12.477], [-7.266, -9.309, -12.471], [-2.696, -6.584, -11.937], [-1.388, -1.534, -11.916], [-3.194, -3.753, -11.119], [-4.798, -8.868, -11.011], [-6.26, -7.578, -9.238], [-3.741, 0.0, -9.235], [-3.757, -10.052, -9.228], [-3.771, -7.572, -9.234], [-3.786, -2.527, -9.238], [-3.786, -5.026, -9.235], [-1.274, -5.038, -9.222], [-1.274, -2.507, -9.211], [-6.286, -8.012, -7.915], [-6.286, -9.621, -7.914], [-1.267, -4.583, -7.919], [-1.267, -2.972, -7.912], [-3.775, -8.011, -7.902], [-3.775, -9.616, -7.898], [-3.782, -2.974, -7.902], [-3.781, -4.578, -7.901], [-2.515, -7.622, -7.144], [-2.512, -10.006, -7.142], [-5.034, -10.004, -7.131], [-5.034, -7.628, -7.134], [-2.521, -2.591, -7.132], [-2.519, -4.958, -7.133], [-5.042, -2.592, -7.138], [-5.041, -4.963, -7.138], [-2.521, -6.291, -6.318], [-5.037, -6.295, -6.319], [-5.037, -1.263, -6.317], [-2.518, -1.263, -6.31], [-2.512, -8.814, -6.153], [-5.03, -8.815, -6.146], [-2.522, -3.775, -6.142], [-5.037, -3.778, -6.146], [-6.295, -6.298, -5.39], [-3.78, -6.296, -5.387], [-3.779, -1.26, -5.387], [-1.257, -1.261, -5.385], [-6.291, -8.814, -5.293], [-3.772, -8.815, -5.292], [-1.261, -3.775, -5.292], [-3.779, -3.775, -5.288], [-6.295, -5.046, -4.45], [-3.775, -7.546, -4.449], [-3.776, -2.507, -4.446], [-6.295, -7.546, -4.449], [-3.777, -0.012, -4.449], [-1.258, -2.509, -4.447], [-3.778, -5.044, -4.448], [-1.258, -0.012, -4.449], [-5.036, -10.071, -3.561], [-5.036, -7.553, -3.561], [-5.036, -5.036, -3.561], [-2.518, -10.071, -3.561], [-2.518, -7.553, -3.561], [-2.518, -5.036, -3.561], [-2.518, -2.518, -3.561], [-5.036, -2.518, -3.561], [-5.036, -8.812, -2.67], [-5.036, -6.294, -2.67], [-5.036, -3.777, -2.67], [-2.518, -8.812, -2.67], [-2.518, -6.294, -2.67], [-2.518, -3.777, -2.67], [-2.518, -1.259, -2.67], [-5.036, -1.259, -2.67], [-1.259, -1.259, -1.78], [-3.777, -8.812, -1.78], [-3.777, -6.294, -1.78], [-3.777, -1.259, -1.78], [-6.294, -8.812, -1.78], [-6.294, -6.294, -1.78], [-1.259, -3.777, -1.78], [-3.777, -3.777, -1.78], [-3.777, -10.071, -0.89], [-3.777, -7.553, -0.89], [-3.777, -5.036, -0.89], [-3.777, 0.0, -0.89], [-6.294, -7.553, -0.89], [-6.294, -5.036, -0.89], [-1.259, -2.518, -0.89], [-3.777, -2.518, -0.89], [-5.036, -2.518, 0.0], [-2.518, -10.071, 0.0], [-2.518, -7.553, 0.0], [-2.518, -2.518, 0.0], [-5.036, -10.071, 0.0], [-5.036, -7.553, 0.0], [-5.036, -5.036, 0.0], [-2.518, -5.036, 0.0], [-5.036, -1.259, 0.89], [-2.518, -8.812, 0.89], [-2.518, -6.294, 0.89], [-2.518, -1.259, 0.89], [-5.036, -8.812, 0.89], [-5.036, -6.294, 0.89], [-5.036, -3.777, 0.89], [-2.518, -3.777, 0.89], [-3.777, -3.777, 1.78], [-3.777, -1.259, 1.78], [-6.294, -8.812, 1.78], [-1.259, -3.777, 1.78], [-1.259, -1.259, 1.78], [-3.777, -8.812, 1.78], [-3.777, -6.294, 1.78], [-6.294, -6.294, 1.78], [-3.777, -2.518, 2.67], [-6.294, -10.071, 2.67], [-6.294, -7.553, 2.67], [-1.259, -2.518, 2.67], [-3.777, -10.071, 2.67], [-3.777, -7.553, 2.67], [-3.777, -5.036, 2.67], [-1.259, -5.036, 2.67], [-2.518, -5.036, 3.561], [-2.518, -2.518, 3.561], [-5.036, -10.071, 3.561], [-5.036, -5.036, 3.561], [-5.036, -2.518, 3.561], [-2.518, -10.071, 3.561], [-2.518, -7.553, 3.561], [-5.036, -7.553, 3.561], [-2.518, -8.825, 4.449], [-2.521, -3.789, 4.45], [-5.037, -6.282, 4.449], [-5.033, -8.826, 4.449], [-2.518, -6.282, 4.449], [-2.52, -1.248, 4.449], [-5.036, -1.244, 4.45], [-5.04, -3.788, 4.448], [-6.292, -8.826, 5.336], [-3.777, -6.28, 5.338], [-1.263, -3.79, 5.34], [-6.295, -6.28, 5.339], [-3.781, -3.789, 5.337], [-3.775, -8.827, 5.338], [-1.261, -1.246, 5.337], [-3.778, -1.243, 5.339], [-1.264, -2.516, 6.178], [-3.782, -2.518, 6.177], [-3.773, -7.555, 6.176], [-6.289, -7.554, 6.177], [-3.78, -5.034, 6.279], [-6.295, -10.069, 6.281], [-6.296, -5.035, 6.28], [-3.779, -10.072, 6.278], [-2.512, -7.549, 7.03], [-5.042, -2.519, 7.032], [-2.525, -2.515, 7.036], [-5.029, -7.552, 7.035], [-2.52, -5.033, 7.205], [-2.517, 0.0, 7.207], [-0.001, 0.001, 7.204], [-5.036, -5.031, 7.208], [-2.514, -6.364, 8.02], [-5.038, -1.332, 8.019], [-5.038, -3.7, 8.028], [-2.513, -8.736, 8.02], [-2.527, -3.703, 8.029], [-5.026, -6.363, 8.024], [-5.031, -8.741, 8.027], [-2.528, -1.327, 8.031], [-6.285, -6.748, 8.782], [-1.265, -1.713, 8.784], [-1.266, -3.315, 8.789], [-3.767, -8.355, 8.794], [-6.287, -8.352, 8.795], [-3.765, -6.748, 8.803], [-3.785, -3.318, 8.808], [-3.788, -1.711, 8.808], [-3.746, -8.814, 10.102], [-1.285, -1.266, 10.113], [-3.811, -1.26, 10.127], [-6.282, -6.296, 10.112], [-3.736, -6.293, 10.115], [-3.81, -3.756, 10.126], [-1.254, -3.749, 10.122], [-6.274, -8.788, 10.133], [-5.349, -2.432, 11.908], [-2.098, -7.519, 11.929], [-2.563, -4.694, 12.801], [-3.798, -9.775, 12.793], [-2.917, -1.974, 13.346], [-4.526, -7.028, 13.348], [-6.297, -9.38, 13.958], [-5.06, -4.345, 14.004], [-0.439, -1.623, 14.748], [-1.921, -6.642, 14.745], [-3.732, -8.893, 15.462], [-2.489, -3.851, 15.503], [-4.369, -6.114, 16.184], [-3.015, -1.065, 16.179], [-6.221, -8.412, 16.88], [-4.97, -3.383, 16.923], [-1.807, -5.713, 17.595], [-0.506, -0.671, 17.591], [-3.679, -8.001, 18.288], [-2.42, -2.953, 18.308], [-3.019, -0.196, 19.01], [-4.285, -5.24, 19.015], [-6.156, -7.511, 19.717], [-4.886, -2.471, 19.742], [-3.012, -9.802, 20.439], [-1.734, -4.756, 20.424], [-3.613, -7.1, 21.114], [-2.342, -2.049, 21.133], [-5.534, -9.389, 21.843], [-4.21, -4.368, 21.848], [-4.818, -1.586, 22.566], [-6.097, -6.615, 22.526]]}, "structure_relaxed_in_r2scan": {"lattice_angstrom": [[-5.035, 0.0, 0.0], [-2.518, -10.071, 0.0], [1.806, 0.883, 37.541]], "species": ["Ag", "Ag", "Ag", "Ag", "Ag", "Ag", "Ag", "Ag", "Sc", "Sc", "F", "F", "F", "F", "F", "F", "F", "F", "C", "C", "C", "C", "C", "C", "C", "C", "C", "C", "C", "C", "C", "C", "C", "C", "C", "C", "C", "C", "C", "C", "C", "C", "C", "C", "C", "C", "C", "C", "C", "C", "C", "C", "C", "C", "C", "C", "C", "C", "C", "C", "C", "C", "C", "C", "C", "C", "C", "C", "C", "C", "C", "C", "C", "C", "C", "C", "C", "C", "C", "C", "C", "C", "C", "C", "C", "C", "C", "C", "C", "C", "C", "C", "C", "C", "C", "C", "C", "C", "C", "C", "C", "C", "C", "C", "C", "C", "C", "C", "C", "C", "C", "C", "C", "C", "C", "C", "C", "C", "C", "C", "C", "C", "C", "C", "C", "C", "C", "C", "C", "C", "C", "C", "C", "C", "C", "C", "C", "C", "C", "C", "C", "C", "C", "C", "C", "C", "C", "C", "C", "C", "C", "C", "C", "C", "C", "C", "C", "C", "C", "C", "C", "C", "C", "C", "C", "C", "C", "C", "C", "C", "C", "C", "C", "C", "C", "C", "C", "C", "F", "F", "F", "F", "F", "F", "F", "F", "Sc", "Sc", "Ag", "Ag", "Ag", "Ag", "Ag", "Ag", "Ag", "Ag", "Sc", "Sc", "Ag", "Ag", "Ag", "Ag", "Ag", "Ag", "Ag", "Ag", "Sc", "Sc", "Ag", "Ag", "Ag", "Ag", "Ag", "Ag", "Ag", "Ag", "Sc", "Sc"], "cartesian_positions_angstrom": [[-3.454, -4.675, -14.179], [-4.662, -9.713, -14.175], [-3.999, -1.914, -13.442], [-5.249, -6.951, -13.437], [-5.929, -4.316, -12.695], [-7.101, -9.344, -12.693], [-2.68, -6.573, -12.15], [-1.44, -1.556, -12.154], [-3.41, -3.773, -11.478], [-4.539, -8.788, -11.488], [-6.284, -7.562, -9.214], [-3.779, 0.008, -9.219], [-3.783, -10.05, -9.231], [-3.785, -7.542, -9.217], [-3.769, -2.533, -9.23], [-3.762, -5.027, -9.239], [-1.26, -5.048, -9.198], [-1.262, -2.511, -9.198], [-6.292, -8.006, -7.922], [-6.293, -9.615, -7.929], [-1.258, -4.581, -7.922], [-1.256, -2.974, -7.919], [-3.779, -8.014, -7.909], [-3.78, -9.602, -7.918], [-3.774, -2.987, -7.909], [-3.773, -4.569, -7.91], [-2.518, -7.632, -7.132], [-2.519, -9.988, -7.137], [-5.035, -9.989, -7.131], [-5.034, -7.634, -7.125], [-2.516, -2.6, -7.129], [-2.518, -4.956, -7.128], [-5.035, -2.598, -7.128], [-5.031, -4.954, -7.13], [-2.519, -6.296, -6.316], [-5.033, -6.294, -6.318], [-5.037, -1.256, -6.319], [-2.52, -1.258, -6.318], [-2.522, -8.811, -6.146], [-5.039, -8.813, -6.141], [-2.517, -3.777, -6.142], [-5.034, -3.776, -6.142], [-6.293, -6.293, -5.393], [-3.776, -6.294, -5.39], [-3.778, -1.259, -5.39], [-1.261, -1.259, -5.389], [-6.298, -8.813, -5.292], [-3.778, -8.811, -5.291], [-1.259, -3.777, -5.29], [-3.776, -3.778, -5.293], [-6.294, -5.044, -4.451], [-3.776, -7.543, -4.449], [-3.777, -2.511, -4.45], [-6.295, -7.545, -4.452], [-3.778, -0.008, -4.449], [-1.258, -2.51, -4.449], [-3.776, -5.044, -4.45], [-1.259, -0.008, -4.45], [-5.036, -10.071, -3.561], [-5.036, -7.553, -3.561], [-5.036, -5.036, -3.561], [-2.518, -10.071, -3.561], [-2.518, -7.553, -3.561], [-2.518, -5.036, -3.561], [-2.518, -2.518, -3.561], [-5.036, -2.518, -3.561], [-5.036, -8.812, -2.67], [-5.036, -6.294, -2.67], [-5.036, -3.777, -2.67], [-2.518, -8.812, -2.67], [-2.518, -6.294, -2.67], [-2.518, -3.777, -2.67], [-2.518, -1.259, -2.67], [-5.036, -1.259, -2.67], [-1.259, -1.259, -1.78], [-3.777, -8.812, -1.78], [-3.777, -6.294, -1.78], [-3.777, -1.259, -1.78], [-6.294, -8.812, -1.78], [-6.294, -6.294, -1.78], [-1.259, -3.777, -1.78], [-3.777, -3.777, -1.78], [-3.777, -10.071, -0.89], [-3.777, -7.553, -0.89], [-3.777, -5.036, -0.89], [-3.777, 0.0, -0.89], [-6.294, -7.553, -0.89], [-6.294, -5.036, -0.89], [-1.259, -2.518, -0.89], [-3.777, -2.518, -0.89], [-5.036, -2.518, 0.0], [-2.518, -10.071, 0.0], [-2.518, -7.553, 0.0], [-2.518, -2.518, 0.0], [-5.036, -10.071, 0.0], [-5.036, -7.553, 0.0], [-5.036, -5.036, 0.0], [-2.518, -5.036, 0.0], [-5.036, -1.259, 0.89], [-2.518, -8.812, 0.89], [-2.518, -6.294, 0.89], [-2.518, -1.259, 0.89], [-5.036, -8.812, 0.89], [-5.036, -6.294, 0.89], [-5.036, -3.777, 0.89], [-2.518, -3.777, 0.89], [-3.777, -3.777, 1.78], [-3.777, -1.259, 1.78], [-6.294, -8.812, 1.78], [-1.259, -3.777, 1.78], [-1.259, -1.259, 1.78], [-3.777, -8.812, 1.78], [-3.777, -6.294, 1.78], [-6.294, -6.294, 1.78], [-3.777, -2.518, 2.67], [-6.294, -10.071, 2.67], [-6.294, -7.553, 2.67], [-1.259, -2.518, 2.67], [-3.777, -10.071, 2.67], [-3.777, -7.553, 2.67], [-3.777, -5.036, 2.67], [-1.259, -5.036, 2.67], [-2.518, -5.036, 3.561], [-2.518, -2.518, 3.561], [-5.036, -10.071, 3.561], [-5.036, -5.036, 3.561], [-5.036, -2.518, 3.561], [-2.518, -10.071, 3.561], [-2.518, -7.553, 3.561], [-5.036, -7.553, 3.561], [-2.519, -8.826, 4.451], [-2.517, -3.789, 4.451], [-5.036, -6.281, 4.448], [-5.034, -8.824, 4.451], [-2.519, -6.281, 4.449], [-2.516, -1.247, 4.451], [-5.034, -1.246, 4.451], [-5.034, -3.79, 4.452], [-6.294, -8.824, 5.34], [-3.778, -6.281, 5.338], [-1.258, -3.788, 5.341], [-6.295, -6.28, 5.335], [-3.775, -3.792, 5.341], [-3.777, -8.828, 5.341], [-1.258, -1.246, 5.34], [-3.775, -1.246, 5.336], [-1.26, -2.516, 6.18], [-3.775, -2.518, 6.172], [-3.778, -7.554, 6.175], [-6.293, -7.549, 6.174], [-3.775, -5.037, 6.285], [-6.296, -10.074, 6.282], [-6.293, -5.037, 6.281], [-3.778, -10.072, 6.287], [-2.516, -7.553, 7.025], [-5.033, -2.516, 7.023], [-2.518, -2.516, 7.028], [-5.038, -7.552, 7.028], [-2.515, -5.038, 7.207], [-2.521, -0.001, 7.208], [0.001, -0.003, 7.206], [-5.034, -5.035, 7.206], [-2.52, -6.377, 8.015], [-5.04, -1.342, 8.015], [-5.034, -3.691, 8.01], [-2.52, -8.733, 8.013], [-2.514, -3.696, 8.014], [-5.038, -6.374, 8.02], [-5.042, -8.732, 8.017], [-2.513, -1.34, 8.021], [-6.299, -6.761, 8.798], [-1.256, -1.735, 8.796], [-1.254, -3.308, 8.788], [-3.78, -8.357, 8.805], [-6.3, -8.345, 8.802], [-3.778, -6.752, 8.809], [-3.775, -3.321, 8.804], [-3.777, -1.716, 8.808], [-3.772, -8.822, 10.087], [-1.254, -1.279, 10.134], [-3.775, -1.25, 10.092], [-6.298, -6.313, 10.125], [-3.77, -6.296, 10.092], [-3.782, -3.786, 10.086], [-1.254, -3.779, 10.122], [-6.299, -8.787, 10.123], [-5.791, -2.541, 12.258], [-1.86, -7.572, 12.293], [-2.596, -4.766, 12.95], [-3.844, -9.783, 12.962], [-3.222, -1.997, 13.485], [-4.382, -7.024, 13.501], [-6.318, -9.43, 14.243], [-5.069, -4.382, 14.21], [-0.621, -1.629, 14.962], [-1.823, -6.662, 14.978], [-3.74, -8.884, 15.656], [-2.49, -3.852, 15.638], [-4.32, -6.124, 16.368], [-3.08, -1.098, 16.373], [-6.212, -8.432, 17.076], [-4.961, -3.396, 17.061], [-1.771, -5.703, 17.753], [-0.518, -0.671, 17.752], [-3.65, -8.004, 18.457], [-2.397, -2.973, 18.45], [-2.994, -0.194, 19.162], [-4.255, -5.228, 19.161], [-6.113, -7.486, 19.872], [-4.86, -2.453, 19.865], [-2.953, -9.787, 20.571], [-1.704, -4.754, 20.572], [-3.55, -7.062, 21.26], [-2.297, -2.028, 21.25], [-5.427, -9.362, 21.955], [-4.191, -4.33, 21.955], [-4.77, -1.572, 22.676], [-6.022, -6.605, 22.686]]}}, {"contact_face": "(101)", "contact_strains_percent": [4.2, -5.0], "area_angstrom2": 50.7, "formula": "C160Ag32F16Sc10", "electron_barrier_eV": 0.33, "hole_barrier_eV": 4.96, "interface_energy_J_per_m2": -2.8, "k_mesh": [6, 4, 1], "largest_force_eV_per_angstrom": 0.234, "relaxation_settled": true, "thickest_mixed_layer_angstrom": 0.0, "contact_atoms": 42, "contact_atoms_over_3.6_angstrom_from_the_semiconductors": 42, "structure_from_the_learned_potential": {"lattice_angstrom": [[-5.035, 0.0, 0.0], [-2.518, -10.071, 0.0], [1.648, -3.072, 37.188]], "species": ["Ag", "Ag", "Ag", "Ag", "Ag", "Ag", "Ag", "Ag", "Sc", "Sc", "F", "F", "F", "F", "F", "F", "F", "F", "C", "C", "C", "C", "C", "C", "C", "C", "C", "C", "C", "C", "C", "C", "C", "C", "C", "C", "C", "C", "C", "C", "C", "C", "C", "C", "C", "C", "C", "C", "C", "C", "C", "C", "C", "C", "C", "C", "C", "C", "C", "C", "C", "C", "C", "C", "C", "C", "C", "C", "C", "C", "C", "C", "C", "C", "C", "C", "C", "C", "C", "C", "C", "C", "C", "C", "C", "C", "C", "C", "C", "C", "C", "C", "C", "C", "C", "C", "C", "C", "C", "C", "C", "C", "C", "C", "C", "C", "C", "C", "C", "C", "C", "C", "C", "C", "C", "C", "C", "C", "C", "C", "C", "C", "C", "C", "C", "C", "C", "C", "C", "C", "C", "C", "C", "C", "C", "C", "C", "C", "C", "C", "C", "C", "C", "C", "C", "C", "C", "C", "C", "C", "C", "C", "C", "C", "C", "C", "C", "C", "C", "C", "C", "C", "C", "C", "C", "C", "C", "C", "C", "C", "C", "C", "C", "C", "C", "C", "C", "C", "F", "F", "F", "F", "F", "F", "F", "F", "Sc", "Sc", "Ag", "Ag", "Ag", "Ag", "Ag", "Ag", "Ag", "Ag", "Sc", "Sc", "Ag", "Ag", "Ag", "Ag", "Ag", "Ag", "Ag", "Ag", "Sc", "Sc", "Ag", "Ag", "Ag", "Ag", "Ag", "Ag", "Ag", "Ag", "Sc", "Sc"], "cartesian_positions_angstrom": [[-1.91, -3.858, -13.927], [-5.7, -8.916, -13.848], [-4.505, -2.626, -13.23], [-3.264, -7.697, -13.062], [-5.917, -6.367, -12.455], [-2.215, -1.314, -12.461], [-3.466, -5.087, -11.939], [-4.818, -0.114, -11.929], [-5.994, -3.722, -11.174], [-4.908, -8.791, -11.003], [-3.778, -7.596, -9.255], [-6.282, -7.58, -9.249], [-3.788, -2.535, -9.225], [-6.275, -10.064, -9.231], [-6.291, -5.018, -9.232], [-1.266, -2.528, -9.235], [-1.248, -0.001, -9.229], [-3.784, -5.08, -9.187], [-3.78, -2.978, -7.919], [-6.294, -8.013, -7.916], [-6.29, -9.62, -7.909], [-3.778, -8.015, -7.915], [-3.782, -4.591, -7.903], [-3.78, -9.624, -7.906], [-1.261, -4.581, -7.895], [-1.262, -2.979, -7.898], [-2.52, -7.624, -7.146], [-5.038, -7.631, -7.14], [-2.516, -10.002, -7.143], [-2.522, -2.59, -7.135], [-5.037, -2.59, -7.137], [-2.522, -4.967, -7.13], [-5.037, -4.967, -7.125], [-5.035, -9.998, -7.128], [-5.037, -1.259, -6.317], [-2.52, -1.258, -6.314], [-5.038, -6.301, -6.314], [-2.52, -6.297, -6.312], [-2.516, -8.814, -6.151], [-2.52, -3.778, -6.146], [-5.037, -8.812, -6.14], [-5.036, -3.775, -6.146], [-3.778, -1.26, -5.387], [-1.259, -1.262, -5.388], [-6.295, -6.292, -5.384], [-3.78, -6.296, -5.385], [-3.775, -8.813, -5.292], [-6.298, -8.812, -5.288], [-1.26, -3.773, -5.293], [-3.778, -3.775, -5.291], [-3.777, -7.545, -4.45], [-6.295, -5.04, -4.448], [-1.259, -0.012, -4.451], [-6.294, -7.542, -4.45], [-3.776, -0.012, -4.45], [-3.777, -2.508, -4.448], [-1.258, -2.508, -4.448], [-3.776, -5.044, -4.45], [-5.036, -10.071, -3.561], [-5.036, -7.553, -3.561], [-5.036, -5.036, -3.561], [-2.518, -10.071, -3.561], [-2.518, -7.553, -3.561], [-2.518, -5.036, -3.561], [-2.518, -2.518, -3.561], [-5.036, -2.518, -3.561], [-5.036, -8.812, -2.67], [-5.036, -6.294, -2.67], [-5.036, -3.777, -2.67], [-2.518, -8.812, -2.67], [-2.518, -6.294, -2.67], [-2.518, -3.777, -2.67], [-2.518, -1.259, -2.67], [-5.036, -1.259, -2.67], [-1.259, -1.259, -1.78], [-3.777, -8.812, -1.78], [-3.777, -6.294, -1.78], [-3.777, -1.259, -1.78], [-6.294, -8.812, -1.78], [-6.294, -6.294, -1.78], [-1.259, -3.777, -1.78], [-3.777, -3.777, -1.78], [-3.777, -10.071, -0.89], [-3.777, -7.553, -0.89], [-3.777, -5.036, -0.89], [-3.777, 0.0, -0.89], [-6.294, -7.553, -0.89], [-6.294, -5.036, -0.89], [-1.259, -2.518, -0.89], [-3.777, -2.518, -0.89], [-5.036, -2.518, 0.0], [-2.518, -10.071, 0.0], [-2.518, -7.553, 0.0], [-2.518, -2.518, 0.0], [-5.036, -10.071, 0.0], [-5.036, -7.553, 0.0], [-5.036, -5.036, 0.0], [-2.518, -5.036, 0.0], [-5.036, -1.259, 0.89], [-2.518, -8.812, 0.89], [-2.518, -6.294, 0.89], [-2.518, -1.259, 0.89], [-5.036, -8.812, 0.89], [-5.036, -6.294, 0.89], [-5.036, -3.777, 0.89], [-2.518, -3.777, 0.89], [-3.777, -3.777, 1.78], [-3.777, -1.259, 1.78], [-6.294, -8.812, 1.78], [-1.259, -3.777, 1.78], [-1.259, -1.259, 1.78], [-3.777, -8.812, 1.78], [-3.777, -6.294, 1.78], [-6.294, -6.294, 1.78], [-3.777, -2.518, 2.67], [-6.294, -10.071, 2.67], [-6.294, -7.553, 2.67], [-1.259, -2.518, 2.67], [-3.777, -10.071, 2.67], [-3.777, -7.553, 2.67], [-3.777, -5.036, 2.67], [-1.259, -5.036, 2.67], [-2.518, -5.036, 3.561], [-2.518, -2.518, 3.561], [-5.036, -10.071, 3.561], [-5.036, -5.036, 3.561], [-5.036, -2.518, 3.561], [-2.518, -10.071, 3.561], [-2.518, -7.553, 3.561], [-5.036, -7.553, 3.561], [-5.036, -8.825, 4.447], [-5.034, -1.249, 4.449], [-2.518, -3.791, 4.451], [-2.521, -6.283, 4.447], [-5.038, -6.281, 4.449], [-2.515, -8.824, 4.446], [-5.036, -3.788, 4.447], [-2.52, -1.244, 4.45], [-6.298, -6.278, 5.335], [-3.776, -1.247, 5.341], [-1.259, -1.243, 5.336], [-1.26, -3.787, 5.339], [-6.294, -8.821, 5.334], [-3.779, -6.278, 5.336], [-3.777, -8.824, 5.332], [-3.775, -3.79, 5.338], [-6.296, -7.549, 6.174], [-1.261, -2.514, 6.177], [-3.777, -7.552, 6.174], [-3.777, -2.52, 6.18], [-6.292, -5.033, 6.279], [-1.259, 0.003, 6.277], [-3.772, 0.003, 6.276], [-3.771, -5.035, 6.281], [-5.035, -7.546, 7.031], [-2.519, -7.552, 7.031], [-5.036, -2.516, 7.033], [-2.518, -2.517, 7.038], [-2.515, 0.002, 7.207], [-5.033, 0.002, 7.202], [-5.032, -5.033, 7.204], [-2.516, -5.032, 7.208], [-5.034, -6.362, 8.019], [-2.516, -6.367, 8.015], [-5.037, -8.731, 8.023], [-2.516, -8.736, 8.023], [-5.032, -1.33, 8.016], [-2.517, -1.326, 8.027], [-5.032, -3.7, 8.028], [-2.514, -3.703, 8.037], [-3.774, -6.749, 8.785], [-3.774, -8.348, 8.784], [-6.292, -6.738, 8.793], [-3.777, -1.713, 8.796], [-1.254, -1.71, 8.791], [-3.776, -3.315, 8.8], [-6.294, -8.35, 8.81], [-1.252, -3.314, 8.806], [-6.29, -6.234, 10.075], [-6.296, -8.804, 10.114], [-3.783, -1.274, 10.118], [-1.247, -1.26, 10.11], [-3.769, -6.305, 10.119], [-3.767, -8.799, 10.119], [-3.774, -3.74, 10.134], [-1.254, -3.723, 10.148], [-5.059, -2.517, 11.885], [-3.889, -7.585, 12.076], [-2.602, -1.123, 12.816], [-6.431, -6.209, 12.831], [-3.988, -4.926, 13.33], [-2.68, -9.997, 13.349], [-1.622, -3.608, 13.964], [-5.416, -8.676, 14.105], [-4.222, -2.39, 14.736], [-2.964, -7.445, 14.82], [-1.764, -1.057, 15.5], [-5.537, -6.079, 15.491], [-6.878, -9.871, 16.243], [-3.081, -4.798, 16.186], [-4.471, -8.548, 16.954], [-5.709, -3.494, 16.895], [-3.324, -2.23, 17.61], [-2.062, -7.268, 17.629], [-0.914, -0.934, 18.33], [-4.672, -5.954, 18.303], [-6.033, -9.721, 19.063], [-2.231, -4.66, 19.012], [-3.594, -8.427, 19.772], [-4.834, -3.373, 19.742], [-6.204, -7.11, 20.444], [-2.425, -2.076, 20.462], [-5.077, -0.812, 21.181], [-3.798, -5.83, 21.117], [-5.184, -9.583, 21.893], [-1.39, -4.508, 21.829], [-2.721, -8.3, 22.58], [-3.987, -3.251, 22.57]]}, "structure_relaxed_in_r2scan": {"lattice_angstrom": [[-5.035, 0.0, 0.0], [-2.518, -10.071, 0.0], [1.783, -3.197, 37.701]], "species": ["Ag", "Ag", "Ag", "Ag", "Ag", "Ag", "Ag", "Ag", "Sc", "Sc", "F", "F", "F", "F", "F", "F", "F", "F", "C", "C", "C", "C", "C", "C", "C", "C", "C", "C", "C", "C", "C", "C", "C", "C", "C", "C", "C", "C", "C", "C", "C", "C", "C", "C", "C", "C", "C", "C", "C", "C", "C", "C", "C", "C", "C", "C", "C", "C", "C", "C", "C", "C", "C", "C", "C", "C", "C", "C", "C", "C", "C", "C", "C", "C", "C", "C", "C", "C", "C", "C", "C", "C", "C", "C", "C", "C", "C", "C", "C", "C", "C", "C", "C", "C", "C", "C", "C", "C", "C", "C", "C", "C", "C", "C", "C", "C", "C", "C", "C", "C", "C", "C", "C", "C", "C", "C", "C", "C", "C", "C", "C", "C", "C", "C", "C", "C", "C", "C", "C", "C", "C", "C", "C", "C", "C", "C", "C", "C", "C", "C", "C", "C", "C", "C", "C", "C", "C", "C", "C", "C", "C", "C", "C", "C", "C", "C", "C", "C", "C", "C", "C", "C", "C", "C", "C", "C", "C", "C", "C", "C", "C", "C", "C", "C", "C", "C", "C", "C", "F", "F", "F", "F", "F", "F", "F", "F", "Sc", "Sc", "Ag", "Ag", "Ag", "Ag", "Ag", "Ag", "Ag", "Ag", "Sc", "Sc", "Ag", "Ag", "Ag", "Ag", "Ag", "Ag", "Ag", "Ag", "Sc", "Sc", "Ag", "Ag", "Ag", "Ag", "Ag", "Ag", "Ag", "Ag", "Sc", "Sc"], "cartesian_positions_angstrom": [[-1.971, -3.868, -14.231], [-5.734, -8.888, -14.27], [-4.554, -2.623, -13.474], [-3.28, -7.638, -13.554], [-5.995, -6.39, -12.728], [-2.19, -1.362, -12.739], [-3.556, -5.116, -12.23], [-4.763, -0.063, -12.26], [-6.122, -3.778, -11.516], [-4.773, -8.813, -11.609], [-3.78, -7.578, -9.224], [-6.294, -7.553, -9.209], [-3.778, -2.53, -9.199], [-6.297, -10.063, -9.202], [-6.301, -5.016, -9.23], [-1.251, -2.543, -9.238], [-1.267, 0.001, -9.204], [-3.776, -5.061, -9.196], [-3.774, -2.978, -7.916], [-6.294, -8.006, -7.922], [-6.293, -9.613, -7.914], [-3.777, -8.014, -7.924], [-3.778, -4.589, -7.92], [-3.782, -9.618, -7.912], [-1.259, -4.572, -7.914], [-1.254, -2.981, -7.917], [-2.517, -7.632, -7.133], [-5.035, -7.634, -7.132], [-2.52, -9.992, -7.128], [-2.511, -2.601, -7.129], [-5.036, -2.597, -7.128], [-2.518, -4.957, -7.129], [-5.038, -4.956, -7.125], [-5.038, -9.993, -7.118], [-5.034, -1.258, -6.315], [-2.516, -1.263, -6.313], [-5.037, -6.296, -6.318], [-2.52, -6.295, -6.318], [-2.517, -8.811, -6.143], [-2.515, -3.78, -6.141], [-5.033, -8.808, -6.14], [-5.032, -3.776, -6.142], [-3.776, -1.263, -5.386], [-1.256, -1.263, -5.385], [-6.296, -6.295, -5.39], [-3.779, -6.294, -5.389], [-3.775, -8.813, -5.29], [-6.293, -8.811, -5.29], [-1.256, -3.779, -5.294], [-3.774, -3.78, -5.29], [-3.776, -7.545, -4.449], [-6.295, -5.044, -4.448], [-1.259, -0.009, -4.448], [-6.294, -7.543, -4.448], [-3.777, -0.009, -4.45], [-3.777, -2.514, -4.448], [-1.258, -2.515, -4.448], [-3.776, -5.046, -4.447], [-5.036, -10.071, -3.561], [-5.036, -7.553, -3.561], [-5.036, -5.036, -3.561], [-2.518, -10.071, -3.561], [-2.518, -7.553, -3.561], [-2.518, -5.036, -3.561], [-2.518, -2.518, -3.561], [-5.036, -2.518, -3.561], [-5.036, -8.812, -2.67], [-5.036, -6.294, -2.67], [-5.036, -3.777, -2.67], [-2.518, -8.812, -2.67], [-2.518, -6.294, -2.67], [-2.518, -3.777, -2.67], [-2.518, -1.259, -2.67], [-5.036, -1.259, -2.67], [-1.259, -1.259, -1.78], [-3.777, -8.812, -1.78], [-3.777, -6.294, -1.78], [-3.777, -1.259, -1.78], [-6.294, -8.812, -1.78], [-6.294, -6.294, -1.78], [-1.259, -3.777, -1.78], [-3.777, -3.777, -1.78], [-3.777, -10.071, -0.89], [-3.777, -7.553, -0.89], [-3.777, -5.036, -0.89], [-3.777, 0.0, -0.89], [-6.294, -7.553, -0.89], [-6.294, -5.036, -0.89], [-1.259, -2.518, -0.89], [-3.777, -2.518, -0.89], [-5.036, -2.518, 0.0], [-2.518, -10.071, 0.0], [-2.518, -7.553, 0.0], [-2.518, -2.518, 0.0], [-5.036, -10.071, 0.0], [-5.036, -7.553, 0.0], [-5.036, -5.036, 0.0], [-2.518, -5.036, 0.0], [-5.036, -1.259, 0.89], [-2.518, -8.812, 0.89], [-2.518, -6.294, 0.89], [-2.518, -1.259, 0.89], [-5.036, -8.812, 0.89], [-5.036, -6.294, 0.89], [-5.036, -3.777, 0.89], [-2.518, -3.777, 0.89], [-3.777, -3.777, 1.78], [-3.777, -1.259, 1.78], [-6.294, -8.812, 1.78], [-1.259, -3.777, 1.78], [-1.259, -1.259, 1.78], [-3.777, -8.812, 1.78], [-3.777, -6.294, 1.78], [-6.294, -6.294, 1.78], [-3.777, -2.518, 2.67], [-6.294, -10.071, 2.67], [-6.294, -7.553, 2.67], [-1.259, -2.518, 2.67], [-3.777, -10.071, 2.67], [-3.777, -7.553, 2.67], [-3.777, -5.036, 2.67], [-1.259, -5.036, 2.67], [-2.518, -5.036, 3.561], [-2.518, -2.518, 3.561], [-5.036, -10.071, 3.561], [-5.036, -5.036, 3.561], [-5.036, -2.518, 3.561], [-2.518, -10.071, 3.561], [-2.518, -7.553, 3.561], [-5.036, -7.553, 3.561], [-5.033, -8.826, 4.449], [-5.037, -1.246, 4.449], [-2.515, -3.789, 4.448], [-2.521, -6.281, 4.45], [-5.03, -6.28, 4.449], [-2.521, -8.826, 4.449], [-5.034, -3.79, 4.449], [-2.52, -1.246, 4.449], [-6.292, -6.283, 5.334], [-3.778, -1.25, 5.338], [-1.261, -1.243, 5.337], [-1.257, -3.787, 5.337], [-6.295, -8.827, 5.336], [-3.777, -6.283, 5.344], [-3.777, -8.821, 5.341], [-3.774, -3.792, 5.334], [-6.297, -7.554, 6.175], [-1.258, -2.515, 6.175], [-3.78, -7.554, 6.183], [-3.773, -2.522, 6.174], [-6.291, -5.036, 6.279], [-1.259, 0.003, 6.28], [-3.776, -0.003, 6.281], [-3.774, -5.033, 6.28], [-5.04, -7.55, 7.029], [-2.52, -7.557, 7.028], [-5.033, -2.518, 7.021], [-2.516, -2.52, 7.028], [-2.516, 0.003, 7.207], [-5.036, 0.001, 7.204], [-5.032, -5.037, 7.205], [-2.515, -5.035, 7.206], [-5.038, -6.373, 8.017], [-2.519, -6.375, 8.012], [-5.036, -8.729, 8.017], [-2.515, -8.733, 8.019], [-5.032, -1.34, 8.008], [-2.516, -1.338, 8.014], [-5.034, -3.695, 8.011], [-2.512, -3.697, 8.021], [-3.778, -6.763, 8.79], [-3.776, -8.344, 8.792], [-6.298, -6.747, 8.806], [-3.776, -1.716, 8.802], [-1.255, -1.711, 8.801], [-3.775, -3.321, 8.804], [-6.293, -8.353, 8.814], [-1.252, -3.315, 8.812], [-6.284, -6.273, 10.082], [-6.284, -8.805, 10.096], [-3.777, -1.271, 10.098], [-1.248, -1.257, 10.097], [-3.783, -6.308, 10.121], [-3.782, -8.783, 10.127], [-3.781, -3.769, 10.096], [-1.263, -3.747, 10.115], [-5.167, -2.462, 12.398], [-3.879, -7.513, 12.335], [-2.68, -1.13, 13.077], [-6.439, -6.168, 13.059], [-4.0, -4.895, 13.555], [-2.748, -9.92, 13.562], [-1.673, -3.625, 14.328], [-5.436, -8.651, 14.301], [-4.254, -2.381, 15.074], [-2.988, -7.406, 15.05], [-1.772, -1.056, 15.746], [-5.544, -6.092, 15.737], [-6.88, -9.856, 16.455], [-3.105, -4.83, 16.471], [-4.466, -8.554, 17.147], [-5.73, -3.529, 17.167], [-3.311, -2.267, 17.855], [-2.051, -7.298, 17.845], [-0.889, -0.962, 18.536], [-4.672, -6.002, 18.545], [-5.988, -9.746, 19.242], [-2.222, -4.721, 19.264], [-3.535, -8.463, 19.958], [-4.803, -3.437, 19.971], [-6.157, -7.168, 20.662], [-2.381, -2.13, 20.653], [-4.996, -0.868, 21.334], [-3.743, -5.918, 21.364], [-5.101, -9.629, 22.027], [-1.33, -4.616, 22.059], [-2.668, -8.372, 22.773], [-3.917, -3.345, 22.764]]}}, {"contact_face": "(211)", "contact_strains_percent": [3.8, -1.2], "area_angstrom2": 76.1, "formula": "C240Ag40F24Sc12", "electron_barrier_eV": 0.4, "hole_barrier_eV": 4.89, "interface_energy_J_per_m2": -2.83, "k_mesh": [6, 2, 1], "largest_force_eV_per_angstrom": 0.197, "relaxation_settled": false, "thickest_mixed_layer_angstrom": 0.0, "contact_atoms": 52, "contact_atoms_over_3.6_angstrom_from_the_semiconductors": 52, "structure_from_the_learned_potential": {"lattice_angstrom": [[-5.035, 0.0, 0.0], [-5.035, -15.106, 0.0], [0.536, 2.569, 34.903]], "species": ["Ag", "Sc", "Ag", "Ag", "Ag", "Ag", "Sc", "F", "F", "F", "F", "F", "F", "C", "C", "C", "C", "C", "C", "C", "C", "C", "C", "C", "C", "C", "C", "C", "C", "C", "C", "C", "C", "C", "C", "C", "C", "C", "C", "C", "C", "C", "C", "C", "C", "C", "C", "C", "C", "C", "C", "C", "C", "C", "C", "C", "C", "C", "C", "C", "C", "C", "C", "C", "C", "C", "C", "C", "C", "C", "C", "C", "C", "C", "C", "C", "C", "C", "C", "C", "C", "C", "C", "C", "C", "C", "C", "C", "C", "C", "C", "C", "C", "C", "C", "C", "C", "C", "C", "C", "C", "C", "C", "C", "C", "C", "C", "C", "C", "C", "C", "C", "C", "C", "C", "C", "C", "C", "C", "C", "C", "C", "C", "C", "C", "C", "C", "C", "C", "C", "C", "C", "C", "F", "F", "F", "F", "F", "F", "Sc", "Ag", "Ag", "Ag", "Ag", "Sc", "Ag", "Ag", "Ag", "Ag", "Sc", "Ag", "Ag", "Ag", "Ag", "Sc", "Ag", "Ag", "Ag", "Ag", "Sc", "Ag", "Ag", "Ag", "Ag", "Sc", "F", "F", "F", "F", "F", "F", "C", "C", "C", "C", "C", "C", "C", "C", "C", "C", "C", "C", "C", "C", "C", "C", "C", "C", "C", "C", "C", "C", "C", "C", "C", "C", "C", "C", "C", "C", "C", "C", "C", "C", "C", "C", "C", "C", "C", "C", "C", "C", "C", "C", "C", "C", "C", "C", "C", "C", "C", "C", "C", "C", "C", "C", "C", "C", "C", "C", "C", "C", "C", "C", "C", "C", "C", "C", "C", "C", "C", "C", "C", "C", "C", "C", "C", "C", "C", "C", "C", "C", "C", "C", "C", "C", "C", "C", "C", "C", "C", "C", "C", "C", "C", "C", "C", "C", "C", "C", "C", "C", "C", "C", "C", "C", "C", "C", "C", "C", "C", "C", "C", "C", "C", "C", "C", "C", "C", "C", "F", "F", "F", "F", "F", "F", "Sc", "Ag", "Ag", "Ag", "Ag", "Sc", "Ag", "Ag", "Ag", "Ag", "Sc", "Ag", "Ag", "Ag", "Ag", "Sc", "Ag", "Ag", "Ag"], "cartesian_positions_angstrom": [[-2.56, -2.005, -14.73], [-3.424, -7.171, -14.318], [-1.811, -4.705, -13.774], [-5.072, -2.303, -13.354], [-5.936, -7.427, -12.966], [-4.346, -4.995, -12.605], [-2.517, -2.519, -11.833], [-1.297, -1.276, -10.123], [-1.289, -3.764, -10.117], [-3.756, -1.283, -10.105], [-3.782, -6.283, -10.092], [-3.756, -3.754, -10.098], [-6.296, -6.287, -10.098], [-6.745, -6.297, -8.812], [-3.326, -6.294, -8.808], [-1.717, -1.264, -8.787], [-3.319, -1.262, -8.78], [-1.717, -3.78, -8.784], [-3.316, -3.781, -8.772], [-1.329, -2.522, -8.015], [-3.706, -7.55, -8.022], [-3.706, -5.041, -8.014], [-3.709, -2.52, -8.011], [-6.367, -7.55, -8.018], [-6.369, -5.043, -8.02], [-5.036, -2.521, -7.195], [-5.038, -5.039, -7.199], [-5.035, -7.557, -7.201], [-5.037, -0.0, -7.208], [-2.517, -5.035, -7.028], [-2.518, -2.517, -7.025], [-5.036, -3.78, -6.273], [-5.037, -6.297, -6.279], [-5.036, -1.257, -6.282], [-2.517, -1.257, -6.17], [-2.518, -6.297, -6.174], [-2.517, -3.777, -6.17], [-3.792, -6.298, -5.338], [-1.24, -1.258, -5.335], [-6.279, -3.781, -5.332], [-3.794, -1.256, -5.336], [-3.792, -3.78, -5.333], [-6.28, -6.298, -5.337], [-3.79, -7.556, -4.448], [-3.792, -5.041, -4.445], [-3.792, -2.516, -4.447], [-6.28, -5.04, -4.444], [-3.79, 0.005, -4.448], [-1.243, -2.518, -4.446], [-5.036, -5.036, -3.561], [-5.036, -2.518, -3.561], [-2.518, -5.036, -3.561], [-2.518, -2.518, -3.561], [-2.518, 0.0, -3.561], [0.0, 0.0, -3.561], [-5.036, -3.777, -2.67], [-5.036, -1.259, -2.67], [-2.518, -3.777, -2.67], [-2.518, -1.259, -2.67], [-5.036, -6.294, -2.67], [-2.518, -6.294, -2.67], [-3.777, -6.294, -1.78], [-3.777, -3.777, -1.78], [-6.294, -6.294, -1.78], [-6.294, -3.777, -1.78], [-1.259, -1.259, -1.78], [-3.777, -1.259, -1.78], [-3.777, -5.036, -0.89], [-3.777, -2.518, -0.89], [-6.294, -5.036, -0.89], [-1.259, -2.518, -0.89], [-1.259, 0.0, -0.89], [-3.777, 0.0, -0.89], [-2.518, -7.553, 0.0], [-2.518, -5.036, 0.0], [-5.036, -7.553, 0.0], [-5.036, -5.036, 0.0], [-5.036, -2.518, 0.0], [-2.518, -2.518, 0.0], [-2.518, -6.294, 0.89], [-2.518, -3.777, 0.89], [-5.036, -6.294, 0.89], [-5.036, -3.777, 0.89], [-5.036, -1.259, 0.89], [-2.518, -1.259, 0.89], [-3.777, -1.259, 1.78], [-6.294, -6.294, 1.78], [-1.259, -1.259, 1.78], [-3.777, -6.294, 1.78], [-3.777, -3.777, 1.78], [-1.259, -3.777, 1.78], [-6.294, -7.553, 2.67], [-6.294, -5.036, 2.67], [-3.777, -7.553, 2.67], [-3.777, -5.036, 2.67], [-3.777, -2.518, 2.67], [-1.259, -2.518, 2.67], [-2.518, -2.518, 3.561], [-5.036, -7.553, 3.561], [-5.036, -2.518, 3.561], [-2.518, -7.553, 3.561], [-2.518, -5.036, 3.561], [-5.036, -5.036, 3.561], [-2.507, -1.26, 4.445], [-5.046, -1.26, 4.444], [-2.511, -6.293, 4.446], [-5.044, -6.294, 4.448], [-2.511, -3.778, 4.449], [-5.042, -3.779, 4.45], [-6.296, -6.296, 5.382], [-3.777, -1.263, 5.286], [-1.259, -3.774, 5.382], [-1.258, -1.254, 5.383], [-3.776, -3.778, 5.287], [-3.776, -6.296, 5.291], [-3.78, -0.002, 6.137], [-6.294, -5.037, 6.308], [-1.257, -2.514, 6.31], [-3.777, -2.517, 6.143], [-3.777, -7.555, 6.142], [-3.774, -5.038, 6.144], [-2.594, -2.523, 7.129], [-2.596, 0.001, 7.119], [-4.958, -2.519, 7.134], [-4.962, -5.031, 7.131], [-4.959, -0.003, 7.129], [-2.591, -5.029, 7.135], [-4.588, -6.29, 7.898], [-8.005, -6.288, 7.904], [-2.972, -1.259, 7.889], [-4.578, -1.259, 7.907], [-4.581, -3.776, 7.918], [-2.964, -3.774, 7.926], [-5.067, -6.288, 9.213], [-5.051, -3.771, 9.205], [-2.496, -3.772, 9.212], [-2.527, -1.228, 9.209], [-2.508, -6.282, 9.226], [-5.008, -1.239, 9.24], [-6.324, -7.551, 10.921], [-4.465, -5.056, 11.702], [-2.854, -2.638, 12.09], [-1.227, -0.199, 12.467], [-1.959, -5.36, 12.869], [-5.369, -2.897, 13.435], [-3.737, -0.492, 13.844], [-4.513, -5.639, 14.44], [-2.838, -3.283, 14.91], [-1.232, -0.814, 15.33], [-1.997, -6.004, 15.821], [-5.382, -3.579, 16.289], [-3.749, -1.17, 16.709], [-4.521, -6.318, 17.305], [-2.882, -3.911, 17.734], [-1.233, -1.485, 18.189], [-7.037, -6.675, 18.682], [-5.424, -4.211, 19.11], [-3.756, -1.845, 19.569], [-5.068, -9.561, -14.726], [-5.954, -14.713, -14.323], [-4.333, -12.25, -13.754], [-7.575, -9.86, -13.362], [-8.474, -14.97, -12.975], [-6.865, -12.546, -12.587], [-5.01, -10.057, -11.811], [-3.78, -8.814, -10.122], [-3.763, -11.325, -10.118], [-6.269, -8.828, -10.098], [-6.275, -13.851, -10.09], [-6.271, -11.317, -10.107], [-8.827, -13.857, -10.094], [-8.363, -13.851, -8.811], [-6.746, -13.849, -8.807], [-3.322, -8.808, -8.799], [-6.741, -8.813, -8.786], [-3.32, -11.328, -8.79], [-6.741, -11.328, -8.788], [-3.702, -10.067, -8.021], [-6.368, -15.106, -8.028], [-6.374, -12.588, -8.015], [-6.365, -10.075, -8.014], [-8.74, -15.106, -8.023], [-8.736, -12.589, -8.019], [-7.552, -10.068, -7.033], [-7.556, -12.589, -7.03], [-7.553, -15.111, -7.038], [-7.554, -7.551, -7.037], [-5.037, -12.585, -7.204], [-5.032, -10.077, -7.201], [-7.553, -11.328, -6.177], [-7.555, -13.852, -6.176], [-7.554, -8.81, -6.175], [-5.033, -8.815, -6.279], [-5.036, -13.848, -6.284], [-5.034, -11.331, -6.275], [-6.28, -13.846, -5.34], [-3.789, -8.814, -5.336], [-8.825, -11.331, -5.336], [-6.279, -8.813, -5.339], [-6.279, -11.331, -5.336], [-8.828, -13.844, -5.339], [-6.281, -15.103, -4.448], [-6.282, -12.589, -4.449], [-6.282, -10.072, -4.451], [-8.824, -12.588, -4.449], [-6.281, -7.556, -4.448], [-3.789, -10.072, -4.449], [-7.553, -12.589, -3.561], [-7.553, -10.071, -3.561], [-5.035, -12.589, -3.561], [-5.035, -10.071, -3.561], [-5.035, -7.553, -3.561], [-2.518, -7.553, -3.561], [-7.553, -11.33, -2.67], [-7.553, -8.812, -2.67], [-5.035, -11.33, -2.67], [-5.035, -8.812, -2.67], [-7.553, -13.848, -2.67], [-5.035, -13.848, -2.67], [-6.294, -13.848, -1.78], [-6.294, -11.33, -1.78], [-8.812, -13.848, -1.78], [-8.812, -11.33, -1.78], [-3.777, -8.812, -1.78], [-6.294, -8.812, -1.78], [-6.294, -12.589, -0.89], [-6.294, -10.071, -0.89], [-8.812, -12.589, -0.89], [-3.777, -10.071, -0.89], [-3.777, -7.553, -0.89], [-6.294, -7.553, -0.89], [-5.035, -15.106, 0.0], [-5.035, -12.589, 0.0], [-7.553, -15.106, 0.0], [-7.553, -12.589, 0.0], [-7.553, -10.071, 0.0], [-5.035, -10.071, 0.0], [-5.035, -13.848, 0.89], [-5.035, -11.33, 0.89], [-7.553, -13.848, 0.89], [-7.553, -11.33, 0.89], [-7.553, -8.812, 0.89], [-5.035, -8.812, 0.89], [-6.294, -8.812, 1.78], [-8.812, -13.848, 1.78], [-3.777, -8.812, 1.78], [-6.294, -13.848, 1.78], [-6.294, -11.33, 1.78], [-3.777, -11.33, 1.78], [-8.812, -15.106, 2.67], [-8.812, -12.589, 2.67], [-6.294, -15.106, 2.67], [-6.294, -12.589, 2.67], [-6.294, -10.071, 2.67], [-3.777, -10.071, 2.67], [-5.035, -10.071, 3.561], [-7.553, -15.106, 3.561], [-7.553, -10.071, 3.561], [-5.035, -15.106, 3.561], [-5.035, -12.589, 3.561], [-7.553, -12.589, 3.561], [-5.044, -8.811, 4.45], [-7.545, -8.812, 4.448], [-5.045, -13.846, 4.444], [-7.545, -13.846, 4.445], [-5.049, -11.329, 4.445], [-7.54, -11.329, 4.445], [-8.813, -13.848, 5.288], [-6.295, -8.812, 5.385], [-3.777, -11.329, 5.284], [-3.776, -8.814, 5.285], [-6.294, -11.33, 5.386], [-6.294, -13.843, 5.38], [-6.297, -7.551, 6.313], [-8.813, -12.587, 6.139], [-3.776, -10.075, 6.14], [-6.297, -10.071, 6.314], [-6.294, -15.102, 6.31], [-6.296, -12.587, 6.316], [-4.956, -10.077, 7.132], [-4.963, -7.55, 7.133], [-7.635, -10.075, 7.135], [-7.636, -12.584, 7.126], [-7.631, -7.552, 7.137], [-4.955, -12.591, 7.13], [-8.013, -13.848, 7.887], [-9.616, -13.851, 7.9], [-4.588, -8.812, 7.901], [-8.01, -8.814, 7.909], [-8.004, -11.333, 7.922], [-4.584, -11.334, 7.917], [-7.572, -13.873, 9.215], [-7.532, -11.336, 9.204], [-5.044, -11.336, 9.203], [-5.063, -8.811, 9.212], [-5.012, -13.874, 9.233], [-7.546, -8.825, 9.23], [-8.819, -15.093, 10.944], [-6.984, -12.608, 11.721], [-5.39, -10.182, 12.08], [-3.758, -7.748, 12.474], [-4.481, -12.904, 12.889], [-7.898, -10.439, 13.429], [-6.263, -8.043, 13.839], [-7.037, -13.194, 14.45], [-5.367, -10.831, 14.904], [-3.757, -8.366, 15.334], [-4.521, -13.557, 15.827], [-7.912, -11.127, 16.284], [-6.272, -8.724, 16.709], [-7.045, -13.871, 17.306], [-5.412, -11.459, 17.729], [-3.756, -9.038, 18.194], [-9.563, -14.226, 18.686], [-7.954, -11.759, 19.104], [-6.28, -9.4, 19.579]]}, "structure_relaxed_in_r2scan": {"lattice_angstrom": [[-5.035, 0.0, 0.0], [-5.035, -15.106, 0.0], [0.47, 2.63, 36.307]], "species": ["Ag", "Sc", "Ag", "Ag", "Ag", "Ag", "Sc", "F", "F", "F", "F", "F", "F", "C", "C", "C", "C", "C", "C", "C", "C", "C", "C", "C", "C", "C", "C", "C", "C", "C", "C", "C", "C", "C", "C", "C", "C", "C", "C", "C", "C", "C", "C", "C", "C", "C", "C", "C", "C", "C", "C", "C", "C", "C", "C", "C", "C", "C", "C", "C", "C", "C", "C", "C", "C", "C", "C", "C", "C", "C", "C", "C", "C", "C", "C", "C", "C", "C", "C", "C", "C", "C", "C", "C", "C", "C", "C", "C", "C", "C", "C", "C", "C", "C", "C", "C", "C", "C", "C", "C", "C", "C", "C", "C", "C", "C", "C", "C", "C", "C", "C", "C", "C", "C", "C", "C", "C", "C", "C", "C", "C", "C", "C", "C", "C", "C", "C", "C", "C", "C", "C", "C", "C", "F", "F", "F", "F", "F", "F", "Sc", "Ag", "Ag", "Ag", "Ag", "Sc", "Ag", "Ag", "Ag", "Ag", "Sc", "Ag", "Ag", "Ag", "Ag", "Sc", "Ag", "Ag", "Ag", "Ag", "Sc", "Ag", "Ag", "Ag", "Ag", "Sc", "F", "F", "F", "F", "F", "F", "C", "C", "C", "C", "C", "C", "C", "C", "C", "C", "C", "C", "C", "C", "C", "C", "C", "C", "C", "C", "C", "C", "C", "C", "C", "C", "C", "C", "C", "C", "C", "C", "C", "C", "C", "C", "C", "C", "C", "C", "C", "C", "C", "C", "C", "C", "C", "C", "C", "C", "C", "C", "C", "C", "C", "C", "C", "C", "C", "C", "C", "C", "C", "C", "C", "C", "C", "C", "C", "C", "C", "C", "C", "C", "C", "C", "C", "C", "C", "C", "C", "C", "C", "C", "C", "C", "C", "C", "C", "C", "C", "C", "C", "C", "C", "C", "C", "C", "C", "C", "C", "C", "C", "C", "C", "C", "C", "C", "C", "C", "C", "C", "C", "C", "C", "C", "C", "C", "C", "C", "F", "F", "F", "F", "F", "F", "Sc", "Ag", "Ag", "Ag", "Ag", "Sc", "Ag", "Ag", "Ag", "Ag", "Sc", "Ag", "Ag", "Ag", "Ag", "Sc", "Ag", "Ag", "Ag"], "cartesian_positions_angstrom": [[-2.542, -2.01, -15.741], [-3.4, -7.203, -15.121], [-1.711, -4.859, -14.632], [-5.047, -2.371, -14.277], [-5.874, -7.48, -13.741], [-4.28, -5.004, -13.354], [-2.502, -2.608, -13.043], [-1.259, -1.262, -10.102], [-1.264, -3.779, -10.101], [-3.781, -1.264, -10.102], [-3.786, -6.292, -10.1], [-3.781, -3.774, -10.101], [-6.294, -6.291, -10.099], [-6.743, -6.296, -8.831], [-3.33, -6.295, -8.836], [-1.708, -1.26, -8.828], [-3.327, -1.259, -8.83], [-1.71, -3.778, -8.825], [-3.327, -3.776, -8.826], [-1.338, -2.519, -8.024], [-3.698, -7.553, -8.027], [-3.696, -5.036, -8.026], [-3.698, -2.517, -8.025], [-6.373, -7.555, -8.024], [-6.372, -5.037, -8.023], [-5.035, -2.518, -7.214], [-5.033, -5.036, -7.212], [-5.035, -7.556, -7.211], [-5.036, -0.0, -7.213], [-2.518, -5.037, -7.037], [-2.518, -2.517, -7.037], [-5.035, -3.776, -6.284], [-5.036, -6.296, -6.284], [-5.035, -1.26, -6.286], [-2.518, -1.257, -6.183], [-2.517, -6.298, -6.184], [-2.516, -3.777, -6.182], [-3.789, -6.294, -5.344], [-1.246, -1.259, -5.342], [-6.28, -3.776, -5.339], [-3.79, -1.259, -5.341], [-3.788, -3.776, -5.34], [-6.282, -6.296, -5.342], [-3.789, -7.552, -4.452], [-3.788, -5.037, -4.451], [-3.789, -2.517, -4.45], [-6.282, -5.037, -4.451], [-3.788, 0.002, -4.452], [-1.247, -2.517, -4.449], [-5.036, -5.036, -3.561], [-5.036, -2.518, -3.561], [-2.518, -5.036, -3.561], [-2.518, -2.518, -3.561], [-2.518, 0.0, -3.561], [0.0, 0.0, -3.561], [-5.036, -3.777, -2.67], [-5.036, -1.259, -2.67], [-2.518, -3.777, -2.67], [-2.518, -1.259, -2.67], [-5.036, -6.294, -2.67], [-2.518, -6.294, -2.67], [-3.777, -6.294, -1.78], [-3.777, -3.777, -1.78], [-6.294, -6.294, -1.78], [-6.294, -3.777, -1.78], [-1.259, -1.259, -1.78], [-3.777, -1.259, -1.78], [-3.777, -5.036, -0.89], [-3.777, -2.518, -0.89], [-6.294, -5.036, -0.89], [-1.259, -2.518, -0.89], [-1.259, 0.0, -0.89], [-3.777, 0.0, -0.89], [-2.518, -7.553, 0.0], [-2.518, -5.036, 0.0], [-5.036, -7.553, 0.0], [-5.036, -5.036, 0.0], [-5.036, -2.518, 0.0], [-2.518, -2.518, 0.0], [-2.518, -6.294, 0.89], [-2.518, -3.777, 0.89], [-5.036, -6.294, 0.89], [-5.036, -3.777, 0.89], [-5.036, -1.259, 0.89], [-2.518, -1.259, 0.89], [-3.777, -1.259, 1.78], [-6.294, -6.294, 1.78], [-1.259, -1.259, 1.78], [-3.777, -6.294, 1.78], [-3.777, -3.777, 1.78], [-1.259, -3.777, 1.78], [-6.294, -7.553, 2.67], [-6.294, -5.036, 2.67], [-3.777, -7.553, 2.67], [-3.777, -5.036, 2.67], [-3.777, -2.518, 2.67], [-1.259, -2.518, 2.67], [-2.518, -2.518, 3.561], [-5.036, -7.553, 3.561], [-5.036, -2.518, 3.561], [-2.518, -7.553, 3.561], [-2.518, -5.036, 3.561], [-5.036, -5.036, 3.561], [-2.509, -1.259, 4.45], [-5.043, -1.259, 4.45], [-2.509, -6.294, 4.449], [-5.043, -6.294, 4.449], [-2.509, -3.776, 4.45], [-5.044, -3.776, 4.45], [-6.294, -6.295, 5.387], [-3.776, -1.258, 5.293], [-1.259, -3.776, 5.388], [-1.259, -1.26, 5.388], [-3.777, -3.776, 5.294], [-3.776, -6.294, 5.292], [-3.777, 0.002, 6.144], [-6.293, -5.036, 6.316], [-1.259, -2.519, 6.317], [-3.776, -2.516, 6.146], [-3.776, -7.553, 6.146], [-3.778, -5.036, 6.146], [-2.597, -2.515, 7.132], [-2.596, 0.001, 7.128], [-4.955, -2.518, 7.131], [-4.955, -5.036, 7.134], [-4.958, 0.001, 7.128], [-2.598, -5.036, 7.13], [-4.586, -6.297, 7.93], [-8.005, -6.294, 7.931], [-2.97, -1.256, 7.93], [-4.584, -1.258, 7.929], [-4.589, -3.776, 7.939], [-2.967, -3.776, 7.936], [-5.046, -6.292, 9.208], [-5.043, -3.775, 9.205], [-2.516, -3.771, 9.202], [-2.518, -1.257, 9.21], [-2.519, -6.291, 9.211], [-5.028, -1.257, 9.212], [-6.271, -7.524, 11.815], [-4.512, -5.099, 12.192], [-2.918, -2.632, 12.566], [-1.216, -0.194, 13.049], [-2.035, -5.272, 13.424], [-5.398, -2.905, 13.928], [-3.726, -0.542, 14.508], [-4.592, -5.678, 14.953], [-2.878, -3.277, 15.451], [-1.226, -0.856, 15.891], [-2.064, -5.988, 16.354], [-5.401, -3.594, 16.809], [-3.746, -1.173, 17.315], [-4.573, -6.316, 17.778], [-2.924, -3.893, 18.297], [-1.216, -1.501, 18.75], [-7.094, -6.629, 19.203], [-5.446, -4.212, 19.655], [-3.724, -1.813, 20.161], [-5.064, -9.559, -15.742], [-5.918, -14.76, -15.115], [-4.229, -12.418, -14.622], [-7.568, -9.923, -14.282], [-8.395, -15.04, -13.738], [-6.798, -12.557, -13.348], [-5.023, -10.159, -13.045], [-3.778, -8.815, -10.1], [-3.775, -11.333, -10.101], [-6.29, -8.815, -10.098], [-6.287, -13.851, -10.1], [-6.289, -11.335, -10.102], [-8.82, -13.855, -10.101], [-8.367, -13.849, -8.836], [-6.744, -13.848, -8.836], [-3.328, -8.813, -8.827], [-6.745, -8.814, -8.827], [-3.326, -11.33, -8.828], [-6.744, -11.332, -8.83], [-3.701, -10.073, -8.024], [-6.374, -15.106, -8.027], [-6.372, -12.59, -8.026], [-6.373, -10.074, -8.026], [-8.734, -15.108, -8.027], [-8.734, -12.59, -8.026], [-7.553, -10.073, -7.04], [-7.553, -12.589, -7.04], [-7.554, -15.105, -7.04], [-7.555, -7.557, -7.039], [-5.036, -12.589, -7.213], [-5.037, -10.072, -7.213], [-7.556, -11.332, -6.182], [-7.552, -13.846, -6.183], [-7.553, -8.815, -6.183], [-5.036, -8.815, -6.285], [-5.036, -13.848, -6.286], [-5.036, -11.33, -6.286], [-6.28, -13.848, -5.343], [-3.79, -8.812, -5.341], [-8.828, -11.33, -5.341], [-6.281, -8.816, -5.341], [-6.283, -11.331, -5.343], [-8.826, -13.847, -5.345], [-6.282, -15.106, -4.451], [-6.282, -12.59, -4.451], [-6.282, -10.073, -4.45], [-8.824, -12.59, -4.451], [-6.282, -7.556, -4.452], [-3.789, -10.071, -4.45], [-7.553, -12.589, -3.561], [-7.553, -10.071, -3.561], [-5.035, -12.589, -3.561], [-5.035, -10.071, -3.561], [-5.035, -7.553, -3.561], [-2.518, -7.553, -3.561], [-7.553, -11.33, -2.67], [-7.553, -8.812, -2.67], [-5.035, -11.33, -2.67], [-5.035, -8.812, -2.67], [-7.553, -13.848, -2.67], [-5.035, -13.848, -2.67], [-6.294, -13.848, -1.78], [-6.294, -11.33, -1.78], [-8.812, -13.848, -1.78], [-8.812, -11.33, -1.78], [-3.777, -8.812, -1.78], [-6.294, -8.812, -1.78], [-6.294, -12.589, -0.89], [-6.294, -10.071, -0.89], [-8.812, -12.589, -0.89], [-3.777, -10.071, -0.89], [-3.777, -7.553, -0.89], [-6.294, -7.553, -0.89], [-5.035, -15.106, 0.0], [-5.035, -12.589, 0.0], [-7.553, -15.106, 0.0], [-7.553, -12.589, 0.0], [-7.553, -10.071, 0.0], [-5.035, -10.071, 0.0], [-5.035, -13.848, 0.89], [-5.035, -11.33, 0.89], [-7.553, -13.848, 0.89], [-7.553, -11.33, 0.89], [-7.553, -8.812, 0.89], [-5.035, -8.812, 0.89], [-6.294, -8.812, 1.78], [-8.812, -13.848, 1.78], [-3.777, -8.812, 1.78], [-6.294, -13.848, 1.78], [-6.294, -11.33, 1.78], [-3.777, -11.33, 1.78], [-8.812, -15.106, 2.67], [-8.812, -12.589, 2.67], [-6.294, -15.106, 2.67], [-6.294, -12.589, 2.67], [-6.294, -10.071, 2.67], [-3.777, -10.071, 2.67], [-5.035, -10.071, 3.561], [-7.553, -15.106, 3.561], [-7.553, -10.071, 3.561], [-5.035, -15.106, 3.561], [-5.035, -12.589, 3.561], [-7.553, -12.589, 3.561], [-5.043, -8.812, 4.45], [-7.546, -8.812, 4.449], [-5.044, -13.848, 4.449], [-7.546, -13.847, 4.45], [-5.045, -11.33, 4.45], [-7.545, -11.33, 4.451], [-8.814, -13.845, 5.292], [-6.295, -8.811, 5.388], [-3.778, -11.329, 5.293], [-3.776, -8.812, 5.294], [-6.295, -11.33, 5.39], [-6.294, -13.847, 5.387], [-6.293, -7.553, 6.316], [-8.814, -12.588, 6.146], [-3.776, -10.07, 6.146], [-6.294, -10.07, 6.317], [-6.295, -15.106, 6.313], [-6.297, -12.589, 6.318], [-4.955, -10.07, 7.13], [-4.956, -7.555, 7.131], [-7.633, -10.067, 7.131], [-7.635, -12.588, 7.132], [-7.631, -7.553, 7.131], [-4.958, -12.588, 7.131], [-8.005, -13.848, 7.928], [-9.618, -13.847, 7.928], [-4.584, -8.813, 7.933], [-8.004, -8.81, 7.934], [-8.001, -11.327, 7.936], [-4.586, -11.33, 7.936], [-7.554, -13.852, 9.21], [-7.547, -11.326, 9.2], [-5.038, -11.337, 9.201], [-5.043, -8.814, 9.209], [-5.026, -13.845, 9.214], [-7.549, -8.817, 9.211], [-8.793, -15.07, 11.77], [-7.022, -12.651, 12.189], [-5.434, -10.195, 12.573], [-3.73, -7.748, 13.078], [-4.544, -12.838, 13.422], [-7.913, -10.463, 13.935], [-6.239, -8.107, 14.536], [-7.101, -13.232, 14.951], [-5.391, -10.837, 15.457], [-3.74, -8.417, 15.908], [-4.575, -13.542, 16.354], [-7.913, -11.151, 16.816], [-6.26, -8.731, 17.332], [-7.086, -13.869, 17.778], [-5.436, -11.449, 18.303], [-3.731, -9.056, 18.762], [-9.608, -14.185, 19.204], [-7.96, -11.769, 19.661], [-6.238, -9.37, 20.171]]}}, {"contact_face": "(110)", "contact_strains_percent": [5.0, -4.6], "area_angstrom2": 76.1, "formula": "C216Ag48F24Sc16", "electron_barrier_eV": 0.39, "hole_barrier_eV": 4.91, "interface_energy_J_per_m2": -2.7, "k_mesh": [6, 2, 1], "largest_force_eV_per_angstrom": 0.226, "relaxation_settled": false, "thickest_mixed_layer_angstrom": 0.0, "contact_atoms": 64, "contact_atoms_over_3.6_angstrom_from_the_semiconductors": 64, "structure_from_the_learned_potential": {"lattice_angstrom": [[-5.035, 0.0, 0.0], [-5.035, -15.106, 0.0], [-0.325, 0.56, 35.764]], "species": ["Ag", "Ag", "Ag", "Ag", "Ag", "Ag", "Sc", "Sc", "F", "F", "F", "F", "F", "F", "C", "C", "C", "C", "C", "C", "C", "C", "C", "C", "C", "C", "C", "C", "C", "C", "C", "C", "C", "C", "C", "C", "C", "C", "C", "C", "C", "C", "C", "C", "C", "C", "C", "C", "C", "C", "C", "C", "C", "C", "C", "C", "C", "C", "C", "C", "C", "C", "C", "C", "C", "C", "C", "C", "C", "C", "C", "C", "C", "C", "C", "C", "C", "C", "C", "C", "C", "C", "C", "C", "C", "C", "C", "C", "C", "C", "C", "C", "C", "C", "C", "C", "C", "C", "C", "C", "C", "C", "C", "C", "C", "C", "C", "C", "C", "C", "C", "C", "C", "C", "C", "C", "C", "C", "C", "C", "C", "C", "F", "F", "F", "F", "F", "F", "Sc", "Sc", "Ag", "Ag", "Ag", "Ag", "Ag", "Ag", "Ag", "Ag", "Sc", "Sc", "Ag", "Ag", "Ag", "Ag", "Ag", "Ag", "Ag", "Ag", "Sc", "Sc", "Ag", "Ag", "Ag", "Ag", "Ag", "Ag", "Ag", "Ag", "Sc", "Sc", "F", "F", "F", "F", "F", "F", "C", "C", "C", "C", "C", "C", "C", "C", "C", "C", "C", "C", "C", "C", "C", "C", "C", "C", "C", "C", "C", "C", "C", "C", "C", "C", "C", "C", "C", "C", "C", "C", "C", "C", "C", "C", "C", "C", "C", "C", "C", "C", "C", "C", "C", "C", "C", "C", "C", "C", "C", "C", "C", "C", "C", "C", "C", "C", "C", "C", "C", "C", "C", "C", "C", "C", "C", "C", "C", "C", "C", "C", "C", "C", "C", "C", "C", "C", "C", "C", "C", "C", "C", "C", "C", "C", "C", "C", "C", "C", "C", "C", "C", "C", "C", "C", "C", "C", "C", "C", "C", "C", "C", "C", "C", "C", "C", "C", "F", "F", "F", "F", "F", "F", "Sc", "Sc", "Ag", "Ag", "Ag", "Ag", "Ag", "Ag", "Ag", "Ag", "Sc", "Sc", "Ag", "Ag", "Ag", "Ag", "Ag", "Ag", "Ag", "Ag", "Sc", "Sc", "Ag", "Ag"], "cartesian_positions_angstrom": [[-3.471, -4.08, -13.169], [-4.727, -0.321, -13.177], [-6.109, -5.191, -12.124], [-2.343, -1.436, -12.126], [-3.703, -6.33, -11.415], [-4.986, -2.534, -11.355], [-3.852, 0.121, -10.358], [-2.64, -3.725, -10.32], [-7.539, -7.542, -8.34], [-2.514, -2.513, -8.349], [-5.027, -5.035, -8.346], [-5.025, -7.551, -8.353], [-2.503, -5.032, -8.343], [-5.047, -2.518, -8.313], [-4.588, -5.042, -7.04], [-4.575, -0.0, -7.012], [-4.587, -2.522, -7.018], [-2.978, -2.525, -7.018], [-2.972, -0.001, -7.022], [-2.975, -5.029, -7.016], [-2.587, -6.293, -6.253], [-2.583, -3.777, -6.246], [-4.955, -3.784, -6.244], [-4.963, -6.298, -6.254], [-4.965, -1.26, -6.248], [-2.585, -1.264, -6.259], [-3.775, -6.298, -5.267], [-3.773, -3.78, -5.258], [-1.258, -1.259, -5.428], [-3.776, -1.261, -5.266], [-6.286, -3.78, -5.426], [-6.293, -6.296, -5.429], [-3.776, -5.04, -4.404], [-3.777, -7.551, -4.404], [-3.776, -2.518, -4.405], [-3.776, -0.003, -4.411], [-1.26, -2.519, -4.5], [-6.295, -5.037, -4.499], [-5.036, -5.036, -3.561], [-5.036, -2.518, -3.561], [-2.518, -5.036, -3.561], [-2.518, -2.518, -3.561], [-2.518, 0.0, -3.561], [0.0, 0.0, -3.561], [-5.036, -3.777, -2.67], [-5.036, -1.259, -2.67], [-2.518, -3.777, -2.67], [-2.518, -1.259, -2.67], [-5.036, -6.294, -2.67], [-2.518, -6.294, -2.67], [-3.777, -6.294, -1.78], [-3.777, -3.777, -1.78], [-6.294, -6.294, -1.78], [-6.294, -3.777, -1.78], [-1.259, -1.259, -1.78], [-3.777, -1.259, -1.78], [-3.777, -5.036, -0.89], [-3.777, -2.518, -0.89], [-6.294, -5.036, -0.89], [-1.259, -2.518, -0.89], [-1.259, 0.0, -0.89], [-3.777, 0.0, -0.89], [-2.518, -7.553, 0.0], [-2.518, -5.036, 0.0], [-5.036, -7.553, 0.0], [-5.036, -5.036, 0.0], [-5.036, -2.518, 0.0], [-2.518, -2.518, 0.0], [-2.518, -6.294, 0.89], [-2.518, -3.777, 0.89], [-5.036, -6.294, 0.89], [-5.036, -3.777, 0.89], [-5.036, -1.259, 0.89], [-2.518, -1.259, 0.89], [-3.777, -1.259, 1.78], [-6.294, -6.294, 1.78], [-1.259, -1.259, 1.78], [-3.777, -6.294, 1.78], [-3.777, -3.777, 1.78], [-1.259, -3.777, 1.78], [-6.294, -7.553, 2.67], [-6.294, -5.036, 2.67], [-3.777, -7.553, 2.67], [-3.777, -5.036, 2.67], [-3.777, -2.518, 2.67], [-1.259, -2.518, 2.67], [-2.518, -2.518, 3.561], [-5.036, -7.553, 3.561], [-5.036, -2.518, 3.561], [-2.518, -7.553, 3.561], [-2.518, -5.036, 3.561], [-5.036, -5.036, 3.561], [-5.045, -3.778, 4.453], [-5.048, -1.26, 4.448], [-2.509, -3.777, 4.454], [-5.046, -6.294, 4.452], [-2.505, -1.258, 4.449], [-2.509, -6.295, 4.451], [-6.296, -6.293, 5.389], [-1.259, -3.778, 5.388], [-3.777, -1.262, 5.293], [-3.777, -3.776, 5.293], [-1.258, -1.261, 5.39], [-3.777, -6.29, 5.293], [-6.299, -5.035, 6.316], [-3.78, 0.0, 6.146], [-1.258, -2.52, 6.319], [-3.776, -2.517, 6.153], [-3.781, -5.034, 6.154], [-3.778, -7.553, 6.148], [-2.587, -2.514, 7.143], [-2.591, -5.037, 7.142], [-4.967, -5.038, 7.132], [-2.593, 0.005, 7.131], [-4.961, -2.52, 7.143], [-4.967, 0.004, 7.142], [-2.977, -3.776, 7.907], [-2.972, -1.252, 7.906], [-8.02, -6.295, 7.907], [-4.591, -6.291, 7.918], [-4.575, -1.256, 7.91], [-4.586, -3.782, 7.919], [-5.057, -6.294, 9.209], [-2.508, -1.25, 9.232], [-2.505, -3.775, 9.234], [-5.03, -3.782, 9.226], [-2.521, -6.301, 9.24], [-4.998, -1.243, 9.249], [-2.469, -5.097, 11.214], [-3.709, -1.455, 11.24], [-5.126, -6.311, 12.237], [-1.31, -2.538, 12.294], [-3.967, -3.674, 13.077], [-2.711, -7.396, 13.019], [-6.599, -4.771, 14.072], [-2.814, -0.974, 14.06], [-5.417, -2.07, 15.022], [-4.175, -5.876, 15.035], [-3.026, -3.231, 15.968], [-6.814, -7.008, 15.979], [-1.876, -0.592, 16.904], [-5.653, -4.36, 16.904], [-4.51, -1.704, 17.866], [-3.253, -5.471, 17.874], [-2.093, -2.813, 18.791], [-5.867, -6.581, 18.79], [-4.728, -3.922, 19.758], [-0.952, -0.15, 19.745], [-2.315, -5.055, 20.697], [-3.577, -1.282, 20.686], [-1.188, -2.421, 21.633], [-4.956, -6.207, 21.628], [-5.97, -11.631, -13.189], [-7.217, -7.884, -13.181], [-8.618, -12.749, -12.185], [-4.809, -8.993, -12.143], [-6.228, -13.85, -11.403], [-7.44, -10.104, -11.355], [-6.356, -7.489, -10.356], [-5.047, -11.27, -10.329], [-10.072, -15.115, -8.337], [-5.028, -10.064, -8.347], [-7.554, -12.593, -8.332], [-7.578, -15.119, -8.359], [-5.031, -12.587, -8.344], [-7.525, -10.065, -8.312], [-7.998, -12.583, -7.03], [-7.999, -7.556, -7.018], [-7.995, -10.071, -7.025], [-4.568, -10.072, -7.016], [-4.576, -7.558, -7.026], [-4.576, -12.583, -7.013], [-4.968, -13.847, -6.249], [-4.968, -11.325, -6.251], [-7.628, -11.325, -6.242], [-7.626, -13.844, -6.253], [-7.625, -8.814, -6.245], [-4.965, -8.81, -6.253], [-6.297, -13.847, -5.428], [-6.295, -11.326, -5.428], [-3.775, -8.808, -5.26], [-6.294, -8.814, -5.428], [-8.813, -11.326, -5.26], [-8.811, -13.846, -5.261], [-6.295, -12.583, -4.502], [-6.294, -15.107, -4.498], [-6.295, -10.071, -4.496], [-6.294, -7.556, -4.5], [-3.777, -10.067, -4.407], [-8.812, -12.586, -4.405], [-7.553, -12.589, -3.561], [-7.553, -10.071, -3.561], [-5.035, -12.589, -3.561], [-5.035, -10.071, -3.561], [-5.035, -7.553, -3.561], [-2.518, -7.553, -3.561], [-7.553, -11.33, -2.67], [-7.553, -8.812, -2.67], [-5.035, -11.33, -2.67], [-5.035, -8.812, -2.67], [-7.553, -13.848, -2.67], [-5.035, -13.848, -2.67], [-6.294, -13.848, -1.78], [-6.294, -11.33, -1.78], [-8.812, -13.848, -1.78], [-8.812, -11.33, -1.78], [-3.777, -8.812, -1.78], [-6.294, -8.812, -1.78], [-6.294, -12.589, -0.89], [-6.294, -10.071, -0.89], [-8.812, -12.589, -0.89], [-3.777, -10.071, -0.89], [-3.777, -7.553, -0.89], [-6.294, -7.553, -0.89], [-5.035, -15.106, 0.0], [-5.035, -12.589, 0.0], [-7.553, -15.106, 0.0], [-7.553, -12.589, 0.0], [-7.553, -10.071, 0.0], [-5.035, -10.071, 0.0], [-5.035, -13.848, 0.89], [-5.035, -11.33, 0.89], [-7.553, -13.848, 0.89], [-7.553, -11.33, 0.89], [-7.553, -8.812, 0.89], [-5.035, -8.812, 0.89], [-6.294, -8.812, 1.78], [-8.812, -13.848, 1.78], [-3.777, -8.812, 1.78], [-6.294, -13.848, 1.78], [-6.294, -11.33, 1.78], [-3.777, -11.33, 1.78], [-8.812, -15.106, 2.67], [-8.812, -12.589, 2.67], [-6.294, -15.106, 2.67], [-6.294, -12.589, 2.67], [-6.294, -10.071, 2.67], [-3.777, -10.071, 2.67], [-5.035, -10.071, 3.561], [-7.553, -15.106, 3.561], [-7.553, -10.071, 3.561], [-5.035, -15.106, 3.561], [-5.035, -12.589, 3.561], [-7.553, -12.589, 3.561], [-7.543, -11.33, 4.447], [-7.542, -8.813, 4.453], [-5.047, -11.329, 4.446], [-7.545, -13.847, 4.447], [-5.048, -8.811, 4.454], [-5.048, -13.847, 4.445], [-8.815, -13.848, 5.289], [-3.778, -11.327, 5.291], [-6.296, -8.812, 5.391], [-6.295, -11.327, 5.385], [-3.776, -8.812, 5.29], [-6.295, -13.845, 5.384], [-8.812, -12.586, 6.143], [-6.294, -7.552, 6.318], [-3.775, -10.071, 6.149], [-6.295, -10.07, 6.319], [-6.298, -12.585, 6.313], [-6.296, -15.106, 6.315], [-4.964, -10.073, 7.14], [-4.967, -12.588, 7.133], [-7.631, -12.585, 7.131], [-4.962, -7.549, 7.135], [-7.628, -10.073, 7.14], [-7.628, -7.553, 7.139], [-4.579, -11.335, 7.904], [-4.584, -8.812, 7.904], [-9.608, -13.841, 7.902], [-8.0, -13.844, 7.912], [-8.007, -8.814, 7.911], [-8.005, -11.332, 7.923], [-7.538, -13.844, 9.201], [-5.044, -8.805, 9.223], [-5.058, -11.33, 9.227], [-7.559, -11.328, 9.228], [-5.03, -13.846, 9.234], [-7.552, -8.797, 9.236], [-4.858, -12.621, 11.198], [-6.228, -8.963, 11.241], [-7.579, -13.877, 12.235], [-3.826, -10.057, 12.31], [-6.472, -11.238, 13.019], [-5.176, -14.942, 13.0], [-9.096, -12.321, 14.057], [-5.357, -8.52, 14.069], [-7.939, -9.631, 15.021], [-6.677, -13.432, 15.021], [-5.547, -10.793, 15.952], [-9.319, -14.566, 15.966], [-4.402, -8.147, 16.904], [-8.171, -11.923, 16.892], [-7.03, -9.262, 17.859], [-5.77, -13.032, 17.86], [-4.61, -10.371, 18.776], [-8.387, -14.143, 18.783], [-7.246, -11.483, 19.742], [-3.462, -7.699, 19.745], [-4.836, -12.616, 20.677], [-6.082, -8.837, 20.672], [-3.688, -9.976, 21.616], [-7.48, -13.765, 21.621]]}, "structure_relaxed_in_r2scan": {"lattice_angstrom": [[-5.035, 0.0, 0.0], [-5.035, -15.106, 0.0], [-0.324, 0.669, 36.828]], "species": ["Ag", "Ag", "Ag", "Ag", "Ag", "Ag", "Sc", "Sc", "F", "F", "F", "F", "F", "F", "C", "C", "C", "C", "C", "C", "C", "C", "C", "C", "C", "C", "C", "C", "C", "C", "C", "C", "C", "C", "C", "C", "C", "C", "C", "C", "C", "C", "C", "C", "C", "C", "C", "C", "C", "C", "C", "C", "C", "C", "C", "C", "C", "C", "C", "C", "C", "C", "C", "C", "C", "C", "C", "C", "C", "C", "C", "C", "C", "C", "C", "C", "C", "C", "C", "C", "C", "C", "C", "C", "C", "C", "C", "C", "C", "C", "C", "C", "C", "C", "C", "C", "C", "C", "C", "C", "C", "C", "C", "C", "C", "C", "C", "C", "C", "C", "C", "C", "C", "C", "C", "C", "C", "C", "C", "C", "C", "C", "F", "F", "F", "F", "F", "F", "Sc", "Sc", "Ag", "Ag", "Ag", "Ag", "Ag", "Ag", "Ag", "Ag", "Sc", "Sc", "Ag", "Ag", "Ag", "Ag", "Ag", "Ag", "Ag", "Ag", "Sc", "Sc", "Ag", "Ag", "Ag", "Ag", "Ag", "Ag", "Ag", "Ag", "Sc", "Sc", "F", "F", "F", "F", "F", "F", "C", "C", "C", "C", "C", "C", "C", "C", "C", "C", "C", "C", "C", "C", "C", "C", "C", "C", "C", "C", "C", "C", "C", "C", "C", "C", "C", "C", "C", "C", "C", "C", "C", "C", "C", "C", "C", "C", "C", "C", "C", "C", "C", "C", "C", "C", "C", "C", "C", "C", "C", "C", "C", "C", "C", "C", "C", "C", "C", "C", "C", "C", "C", "C", "C", "C", "C", "C", "C", "C", "C", "C", "C", "C", "C", "C", "C", "C", "C", "C", "C", "C", "C", "C", "C", "C", "C", "C", "C", "C", "C", "C", "C", "C", "C", "C", "C", "C", "C", "C", "C", "C", "C", "C", "C", "C", "C", "C", "F", "F", "F", "F", "F", "F", "Sc", "Sc", "Ag", "Ag", "Ag", "Ag", "Ag", "Ag", "Ag", "Ag", "Sc", "Sc", "Ag", "Ag", "Ag", "Ag", "Ag", "Ag", "Ag", "Ag", "Sc", "Sc", "Ag", "Ag"], "cartesian_positions_angstrom": [[-3.468, -4.14, -13.946], [-4.727, -0.365, -13.942], [-6.042, -5.254, -12.997], [-2.27, -1.478, -12.993], [-3.68, -6.342, -12.014], [-4.946, -2.56, -11.996], [-3.793, 0.009, -11.259], [-2.54, -3.77, -11.266], [-7.544, -7.545, -8.32], [-2.509, -2.516, -8.323], [-5.043, -5.034, -8.315], [-5.041, -7.559, -8.324], [-2.505, -5.029, -8.324], [-5.037, -2.522, -8.312], [-4.589, -5.034, -7.046], [-4.586, -0.001, -7.048], [-4.584, -2.519, -7.042], [-2.966, -2.519, -7.044], [-2.97, -0.002, -7.043], [-2.974, -5.035, -7.049], [-2.598, -6.291, -6.246], [-2.598, -3.78, -6.248], [-4.958, -3.776, -6.241], [-4.958, -6.294, -6.241], [-4.954, -1.258, -6.243], [-2.598, -1.26, -6.243], [-3.776, -6.294, -5.259], [-3.776, -3.776, -5.261], [-1.257, -1.26, -5.428], [-3.777, -1.257, -5.257], [-6.298, -3.775, -5.426], [-6.298, -6.294, -5.427], [-3.776, -5.034, -4.406], [-3.777, -7.554, -4.407], [-3.776, -2.517, -4.405], [-3.776, 0.003, -4.405], [-1.259, -2.516, -4.499], [-6.295, -5.035, -4.499], [-5.036, -5.036, -3.561], [-5.036, -2.518, -3.561], [-2.518, -5.036, -3.561], [-2.518, -2.518, -3.561], [-2.518, 0.0, -3.561], [0.0, 0.0, -3.561], [-5.036, -3.777, -2.67], [-5.036, -1.259, -2.67], [-2.518, -3.777, -2.67], [-2.518, -1.259, -2.67], [-5.036, -6.294, -2.67], [-2.518, -6.294, -2.67], [-3.777, -6.294, -1.78], [-3.777, -3.777, -1.78], [-6.294, -6.294, -1.78], [-6.294, -3.777, -1.78], [-1.259, -1.259, -1.78], [-3.777, -1.259, -1.78], [-3.777, -5.036, -0.89], [-3.777, -2.518, -0.89], [-6.294, -5.036, -0.89], [-1.259, -2.518, -0.89], [-1.259, 0.0, -0.89], [-3.777, 0.0, -0.89], [-2.518, -7.553, 0.0], [-2.518, -5.036, 0.0], [-5.036, -7.553, 0.0], [-5.036, -5.036, 0.0], [-5.036, -2.518, 0.0], [-2.518, -2.518, 0.0], [-2.518, -6.294, 0.89], [-2.518, -3.777, 0.89], [-5.036, -6.294, 0.89], [-5.036, -3.777, 0.89], [-5.036, -1.259, 0.89], [-2.518, -1.259, 0.89], [-3.777, -1.259, 1.78], [-6.294, -6.294, 1.78], [-1.259, -1.259, 1.78], [-3.777, -6.294, 1.78], [-3.777, -3.777, 1.78], [-1.259, -3.777, 1.78], [-6.294, -7.553, 2.67], [-6.294, -5.036, 2.67], [-3.777, -7.553, 2.67], [-3.777, -5.036, 2.67], [-3.777, -2.518, 2.67], [-1.259, -2.518, 2.67], [-2.518, -2.518, 3.561], [-5.036, -7.553, 3.561], [-5.036, -2.518, 3.561], [-2.518, -7.553, 3.561], [-2.518, -5.036, 3.561], [-5.036, -5.036, 3.561], [-5.042, -3.776, 4.448], [-5.046, -1.258, 4.448], [-2.509, -3.777, 4.449], [-5.044, -6.295, 4.448], [-2.51, -1.26, 4.45], [-2.51, -6.295, 4.448], [-6.295, -6.297, 5.386], [-1.258, -3.778, 5.386], [-3.778, -1.258, 5.291], [-3.775, -3.777, 5.291], [-1.259, -1.259, 5.387], [-3.777, -6.295, 5.29], [-6.294, -5.038, 6.313], [-3.777, -0.001, 6.144], [-1.26, -2.519, 6.314], [-3.778, -2.517, 6.14], [-3.778, -5.037, 6.139], [-3.773, -7.554, 6.142], [-2.6, -2.52, 7.128], [-2.6, -5.038, 7.125], [-4.953, -5.038, 7.123], [-2.599, -0.002, 7.127], [-4.954, -2.52, 7.126], [-4.956, -0.002, 7.132], [-2.977, -3.782, 7.913], [-2.978, -1.261, 7.918], [-8.015, -6.292, 7.917], [-4.582, -6.294, 7.92], [-4.575, -1.262, 7.92], [-4.582, -3.781, 7.923], [-5.055, -6.299, 9.192], [-2.519, -1.265, 9.216], [-2.51, -3.778, 9.205], [-5.038, -3.777, 9.2], [-2.512, -6.292, 9.213], [-5.027, -1.261, 9.223], [-2.507, -5.119, 11.718], [-3.748, -1.322, 11.688], [-5.137, -6.301, 12.522], [-1.352, -2.533, 12.506], [-4.02, -3.607, 13.45], [-2.772, -7.392, 13.471], [-6.612, -4.726, 14.418], [-2.832, -0.962, 14.409], [-5.459, -2.053, 15.357], [-4.202, -5.818, 15.358], [-3.057, -3.198, 16.309], [-6.834, -6.971, 16.312], [-1.89, -0.558, 17.238], [-5.67, -4.33, 17.245], [-4.517, -1.654, 18.185], [-3.261, -5.429, 18.186], [-2.098, -2.764, 19.106], [-5.874, -6.542, 19.106], [-4.726, -3.864, 20.047], [-0.949, -0.091, 20.046], [-2.304, -5.0, 20.987], [-3.563, -1.223, 20.989], [-1.158, -2.371, 21.94], [-4.933, -6.151, 21.936], [-5.981, -11.698, -13.946], [-7.24, -7.924, -13.952], [-8.561, -12.813, -12.998], [-4.778, -9.038, -13.003], [-6.202, -13.888, -11.999], [-7.452, -10.118, -12.0], [-6.304, -7.548, -11.276], [-5.042, -11.319, -11.264], [-10.076, -15.098, -8.325], [-5.059, -10.081, -8.324], [-7.566, -12.579, -8.326], [-7.557, -15.103, -8.325], [-5.038, -12.587, -8.335], [-7.556, -10.07, -8.316], [-8.006, -12.586, -7.05], [-8.008, -7.549, -7.047], [-8.009, -10.07, -7.043], [-4.59, -10.071, -7.048], [-4.587, -7.551, -7.045], [-4.588, -12.586, -7.049], [-4.957, -13.848, -6.249], [-4.956, -11.328, -6.246], [-7.635, -11.328, -6.243], [-7.634, -13.847, -6.248], [-7.635, -8.808, -6.244], [-4.958, -8.811, -6.246], [-6.296, -13.849, -5.431], [-6.295, -11.33, -5.429], [-3.778, -8.812, -5.262], [-6.296, -8.81, -5.431], [-8.812, -11.332, -5.26], [-8.813, -13.848, -5.264], [-6.296, -12.591, -4.502], [-6.294, -15.107, -4.502], [-6.294, -10.068, -4.503], [-6.294, -7.553, -4.5], [-3.778, -10.072, -4.408], [-8.812, -12.592, -4.406], [-7.553, -12.589, -3.561], [-7.553, -10.071, -3.561], [-5.035, -12.589, -3.561], [-5.035, -10.071, -3.561], [-5.035, -7.553, -3.561], [-2.518, -7.553, -3.561], [-7.553, -11.33, -2.67], [-7.553, -8.812, -2.67], [-5.035, -11.33, -2.67], [-5.035, -8.812, -2.67], [-7.553, -13.848, -2.67], [-5.035, -13.848, -2.67], [-6.294, -13.848, -1.78], [-6.294, -11.33, -1.78], [-8.812, -13.848, -1.78], [-8.812, -11.33, -1.78], [-3.777, -8.812, -1.78], [-6.294, -8.812, -1.78], [-6.294, -12.589, -0.89], [-6.294, -10.071, -0.89], [-8.812, -12.589, -0.89], [-3.777, -10.071, -0.89], [-3.777, -7.553, -0.89], [-6.294, -7.553, -0.89], [-5.035, -15.106, 0.0], [-5.035, -12.589, 0.0], [-7.553, -15.106, 0.0], [-7.553, -12.589, 0.0], [-7.553, -10.071, 0.0], [-5.035, -10.071, 0.0], [-5.035, -13.848, 0.89], [-5.035, -11.33, 0.89], [-7.553, -13.848, 0.89], [-7.553, -11.33, 0.89], [-7.553, -8.812, 0.89], [-5.035, -8.812, 0.89], [-6.294, -8.812, 1.78], [-8.812, -13.848, 1.78], [-3.777, -8.812, 1.78], [-6.294, -13.848, 1.78], [-6.294, -11.33, 1.78], [-3.777, -11.33, 1.78], [-8.812, -15.106, 2.67], [-8.812, -12.589, 2.67], [-6.294, -15.106, 2.67], [-6.294, -12.589, 2.67], [-6.294, -10.071, 2.67], [-3.777, -10.071, 2.67], [-5.035, -10.071, 3.561], [-7.553, -15.106, 3.561], [-7.553, -10.071, 3.561], [-5.035, -15.106, 3.561], [-5.035, -12.589, 3.561], [-7.553, -12.589, 3.561], [-7.544, -11.329, 4.448], [-7.541, -8.811, 4.45], [-5.045, -11.329, 4.45], [-7.544, -13.848, 4.449], [-5.042, -8.813, 4.45], [-5.045, -13.848, 4.449], [-8.813, -13.848, 5.29], [-3.777, -11.329, 5.29], [-6.291, -8.815, 5.389], [-6.295, -11.33, 5.389], [-3.774, -8.814, 5.292], [-6.294, -13.85, 5.388], [-8.811, -12.588, 6.14], [-6.294, -7.554, 6.316], [-3.777, -10.072, 6.144], [-6.294, -10.073, 6.318], [-6.296, -12.59, 6.314], [-6.295, -15.108, 6.316], [-4.954, -10.073, 7.13], [-4.954, -12.592, 7.125], [-7.636, -12.59, 7.124], [-4.951, -7.554, 7.125], [-7.635, -10.073, 7.128], [-7.632, -7.554, 7.132], [-4.579, -11.336, 7.917], [-4.578, -8.813, 7.921], [-9.61, -13.846, 7.919], [-8.004, -13.847, 7.922], [-8.013, -8.814, 7.92], [-8.007, -11.334, 7.927], [-7.536, -13.852, 9.196], [-5.046, -8.818, 9.21], [-5.049, -11.337, 9.207], [-7.546, -11.331, 9.203], [-5.036, -13.847, 9.217], [-7.546, -8.815, 9.215], [-5.005, -12.66, 11.726], [-6.276, -8.869, 11.735], [-7.64, -13.863, 12.516], [-3.874, -10.079, 12.534], [-6.54, -11.172, 13.461], [-5.275, -14.958, 13.447], [-9.124, -12.29, 14.422], [-5.354, -8.505, 14.429], [-7.974, -9.606, 15.364], [-6.711, -13.387, 15.352], [-5.571, -10.757, 16.31], [-9.345, -14.534, 16.302], [-4.41, -8.108, 17.243], [-8.183, -11.892, 17.239], [-7.034, -9.209, 18.183], [-5.774, -12.991, 18.18], [-4.611, -10.323, 19.102], [-8.39, -14.1, 19.102], [-7.239, -11.424, 20.041], [-3.464, -7.644, 20.044], [-4.819, -12.557, 20.984], [-6.076, -8.782, 20.982], [-3.67, -9.933, 21.934], [-7.45, -13.704, 21.937]]}}], "notes_on_the_results": {"notes": ["the relaxation of cells 3 and 4 stopped before it had settled, so those values aren't a fully relaxed interface's", "at electron barriers under 0.36 eV the Fermi level is inside r²SCAN's own conduction band, whose electrons may hold the barrier up", "the search could add or remove atoms at the chemical potentials given, as if from a reservoir, and the interface energy includes what that gained; had the two crystals been their only source, with pure elements left over, the same cells would give −2.63 J/m², or less if those elements reacted in turn"]}, "run_times": ["structure search with the learned potential PET-MAD, 5 runs (152 to 218 atoms): 892 to 1,615 s each on 16 vCPUs (AMD EPYC, Intel Xeon).", "r²SCAN relaxation in our DFT code, 4 runs (152 to 218 atoms): 271 to 2,211 s each on 16 vCPUs (Intel Xeon).", "r²SCAN single point in our DFT code, 2 runs (218 atoms): 2,432 to 2,979 s each on 16 vCPUs (Intel Xeon).", "relaxation with the learned potential PET-MAD, 2 runs (304 to 316 atoms): 27 to 64 s each on 16 vCPUs (Intel Xeon).", "r²SCAN relaxation in our DFT code, 2 runs (304 to 316 atoms): 1,368 to 3,409 s each on 16 vCPUs (Intel Xeon).", "r²SCAN single point in our DFT code, 2 runs (304 to 316 atoms): 322 to 714 s each on 16 vCPUs (Intel Xeon)."]}